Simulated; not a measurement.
{"material": "W in Mo at 900 K", "family": "solutes at the grain boundaries of liners, plugs and other chip metals", "design": {"metal": "Mo", "solute": "W", "kelvin": 900}, "subject": "A solute's segregation to high-angle grain boundaries of a metal", "method": "The DFT code: r²SCAN with PAW at 420 eV and Gaussian smearing of 0.2 eV, extrapolated to none, with spin where the host is Co, and a starting spin on solutes that may keep one. One solute lies in a crystal of 96 to 128 atoms, or at one of three high-angle boundaries in a periodic bicrystal of 80 to 112. The learned potential PET-OMat (or PET-MAD, for Ti, and for O and F in Co, Mo and W) picks up to four sites at each, and DFT relaxes them. The boundaries' widths, the harmonic vibrations and the thermal expansion come from such a potential. White and Coghlan's isotherm combines the sites. Each energy is corrected, from DFT's stress, for the strain that the cell would release if the grain could swell or the boundary widen. The boundary's stiffness is the potential's.", "check_against_measurements": {"summary": "No usable free energy of one solute was found measured in any of these metals, so the checks are on others. On fourteen pairs in Cu, Ni, Al, Pt and Nb, the change between two solutes was 0.28 eV off, against 0.46 for predicting no change, and on ten in Fe it was 0.55 against 0.35, mostly since P and S were 1.1 and 0.7 eV too strong, with nearly every large change in the right direction. The measured values were about 0.6 of ours, so the error grows with the strength. Four pairs in hcp metals were checked, which is too few for a verdict. Ca and Y in Mg (−0.37 and −0.25 eV) were near the −0.32 and −0.27 that we derived from single boundaries' profiles (Mouhib 2024, whose own value from the peak is about −0.16, and Robson 2016). Co and Cr in Zr were too strong by 1.2 and 0.5 eV, against tracer diffusion's −0.07 and 0 (Corvalán Moya 2007), and the cause is unchecked. In an as-grown Ru film, which needn't be at equilibrium, one impurity that segregates in our calculation wasn't enriched at the boundaries (Wang and co-workers). Nothing checks the deepest site or the added volume, and the clean boundaries' energies, which the reports print, failed a check against hot metals, by threefold in W and Mo.", "properties": {"free energy of segregation to the boundaries": {"bar": "unchecked", "least_change_taken_as_resolved": "0.7 eV"}}, "failed": {"a clean boundary's energy": "an error in a change of 0.60 in the logarithm, against a bar of 0.30 and 0.50 for predicting no change"}}, "limits": "Three ordered boundaries stand for a polycrystal's. The sites fill independently, so solutes neither attract nor repel one another, beyond their own images 5 to 10 Å away. Whether the solute would dissolve or precipitate isn't tested. A site is set aside if the boundary rebuilds around it and stays so without the solute. In the small cell one grain can slide about 1 Å towards a solute. Such sites are kept, and their number is rough. A solute with no preference comes out near −0.05 eV, since the sites that are counted can make several monolayers. The boundaries in Ti, hcp Co and Au include twins or other boundaries of low energy, since some that are more general rebuild in the potential. r²SCAN in the DFT code gives hcp Co a fault of −75 mJ/m², against a measured 27 (Korner 1983), and magnetises Pd, which is held nonmagnetic here. The causes are unchecked. A solute with spin starts from one state in each cell, and no lower one is sought. In test cells of non-magnetic metals, of which only Cu's had a grain boundary, other starts lowered none by more than 0.13 eV, except Co in Au (0.7 eV). At the twist boundaries of Ti and hcp Co, the k-mesh lacks some of the cell's symmetry along its long axis, which the DFT code may warn of. The effect wasn't measured.", "values": [{"property": "volume that one dissolved atom adds", "value": 0.268, "unit": "Å³"}, {"property": "free energy of segregation to the boundaries", "value": -0.022, "unit": "eV"}, {"property": "segregation energy at the deepest site that was calculated", "value": -0.041, "unit": "eV"}], "free_energy_of_segregation_eV_by_kelvin": {"400": 0.0, "500": -0.003, "600": -0.007, "700": -0.011, "800": -0.016, "900": -0.022}, "report": "Mo is bcc here, with a = 3.151 Å and a bulk modulus of 271 GPa.\nIn the grain, W (in place of one Mo, 14 neighbours at 2.73–3.15 Å and the next at 4.46) changes the volume by +0.27 Å³, or +2% of one Mo atom's. The learned potential PET-OMat relaxed that cell, and r²SCAN's forces on it were too small to ask for a further step.\nThe energy to move one W from the grain to each site, without vibrations, so that a negative one attracts it. The learned potential PET-OMat picked and first relaxed these sites, and r²SCAN in the DFT code relaxed them further wherever its forces asked for that. A site's number names a place in that clean boundary, and is the same for every solute in this metal. Its count can take in other sites that are nearly alike.\n  Σ3(111) tilt, clean 2.05 J/m² at 0 K:\n    -0.00 eV, counted as 11.6 sites/nm² (in place of one Mo, 0.0 Å from site 4, 14 neighbours at 2.73–3.16 Å and the next at 4.45)\n    +0.00 eV, counted as 11.6 sites/nm² (in place of one Mo, 0.0 Å from site 5, with like sites only 2.73 Å apart, 14 neighbours at 2.72–3.16 Å and the next at 4.33)\n    +0.09 eV, counted as 11.6 sites/nm² (in place of one Mo, 0.0 Å from site 1, with like sites only 2.45 Å apart, 11 neighbours at 2.47–3.07 Å and the next at 3.93)\n  Σ5(310) tilt, clean 1.83 J/m² at 0 K:\n    +0.02 eV, counted as 12.7 sites/nm² (in place of one Mo, 0.0 Å from site 4, 14 neighbours at 2.65–3.30 Å and the next at 4.33)\n    +0.07 eV, counted as 12.7 sites/nm² (in place of one Mo, 0.0 Å from site 3, 13 neighbours at 2.65–3.17 Å and the next at 3.96)\n    +0.13 eV, counted as 6.4 sites/nm² (in place of one Mo, 0.0 Å from site 1, 14 neighbours at 2.63–3.30 Å and the next at 4.20)\n  Σ5(210) tilt, clean 2.24 J/m² at 0 K:\n    -0.04 eV, counted as 4.5 sites/nm² (in place of one Mo, 0.1 Å from site 7, 14 neighbours at 2.68–3.20 Å and the next at 4.30)\n    +0.02 eV, counted as 4.5 sites/nm² (in place of one Mo, 0.0 Å from site 11, 14 neighbours at 2.65–3.24 Å and the next at 4.18)\n    +0.02 eV, counted as 4.5 sites/nm² (in place of one Mo, 0.0 Å from site 8, with like sites only 2.80 Å apart, 14 neighbours at 2.67–3.18 Å and the next at 4.30)\nTo the three boundaries together, at 900 K and a quarter of a monolayer, the free energy of segregation is -0.02 eV. It would be -0.03 without the vibrations and thermal expansion, which are the learned potential's, on the structures that it relaxed.", "cells": [{"cell": "clean grain", "k_mesh": [6, 6, 6], "energy_eV": -635852.1504372944, "stress_GPa": [[0.0661, 0.0, -0.0], [0.0, 0.0661, 0.0], [-0.0, 0.0, 0.0661]], "total_site_moment_bohr_magnetons": 0.0, "start_made_by": "the ideal lattice", "start_angstrom": {"symbols": ["Mo", "Mo", "Mo", "Mo", "Mo", "Mo", "Mo", "Mo", "Mo", "Mo", "Mo", "Mo", "Mo", "Mo", "Mo", "Mo", "Mo", "Mo", "Mo", "Mo", "Mo", "Mo", "Mo", "Mo", "Mo", "Mo", "Mo", "Mo", "Mo", "Mo", "Mo", "Mo", "Mo", "Mo", "Mo", "Mo", "Mo", "Mo", "Mo", "Mo", "Mo", "Mo", "Mo", "Mo", "Mo", "Mo", "Mo", "Mo", "Mo", "Mo", "Mo", "Mo", "Mo", "Mo", "Mo", "Mo", "Mo", "Mo", "Mo", "Mo", "Mo", "Mo", "Mo", "Mo", "Mo", "Mo", "Mo", "Mo", "Mo", "Mo", "Mo", "Mo", "Mo", "Mo", "Mo", "Mo", "Mo", "Mo", "Mo", "Mo", "Mo", "Mo", "Mo", "Mo", "Mo", "Mo", "Mo", "Mo", "Mo", "Mo", "Mo", "Mo", "Mo", "Mo", "Mo", "Mo", "Mo", "Mo", "Mo", "Mo", "Mo", "Mo", "Mo", "Mo", "Mo", "Mo", "Mo", "Mo", "Mo", "Mo", "Mo", "Mo", "Mo", "Mo", "Mo", "Mo", "Mo", "Mo", "Mo", "Mo", "Mo", "Mo", "Mo", "Mo", "Mo", "Mo", "Mo", "Mo"], "cell": [[12.6044, 0.0, 0.0], [0.0, 12.6044, 0.0], [0.0, 0.0, 12.6044]], "positions": [[0.0, 0.0, 0.0], [1.57555, 1.57555, 1.57555], [0.0, 0.0, 3.1511], [1.57555, 1.57555, 4.72665], [0.0, 0.0, 6.3022], [1.57555, 1.57555, 7.87775], [0.0, 0.0, 9.4533], [1.57555, 1.57555, 11.02885], [0.0, 3.1511, 0.0], [1.57555, 4.72665, 1.57555], [0.0, 3.1511, 3.1511], [1.57555, 4.72665, 4.72665], [0.0, 3.1511, 6.3022], [1.57555, 4.72665, 7.87775], [0.0, 3.1511, 9.4533], [1.57555, 4.72665, 11.02885], [0.0, 6.3022, 0.0], [1.57555, 7.87775, 1.57555], [0.0, 6.3022, 3.1511], [1.57555, 7.87775, 4.72665], [0.0, 6.3022, 6.3022], [1.57555, 7.87775, 7.87775], [0.0, 6.3022, 9.4533], [1.57555, 7.87775, 11.02885], [0.0, 9.4533, 0.0], [1.57555, 11.02885, 1.57555], [0.0, 9.4533, 3.1511], [1.57555, 11.02885, 4.72665], [0.0, 9.4533, 6.3022], [1.57555, 11.02885, 7.87775], [0.0, 9.4533, 9.4533], [1.57555, 11.02885, 11.02885], [3.1511, 0.0, 0.0], [4.72665, 1.57555, 1.57555], [3.1511, 0.0, 3.1511], [4.72665, 1.57555, 4.72665], [3.1511, 0.0, 6.3022], [4.72665, 1.57555, 7.87775], [3.1511, 0.0, 9.4533], [4.72665, 1.57555, 11.02885], [3.1511, 3.1511, 0.0], [4.72665, 4.72665, 1.57555], [3.1511, 3.1511, 3.1511], [4.72665, 4.72665, 4.72665], [3.1511, 3.1511, 6.3022], [4.72665, 4.72665, 7.87775], [3.1511, 3.1511, 9.4533], [4.72665, 4.72665, 11.02885], [3.1511, 6.3022, 0.0], [4.72665, 7.87775, 1.57555], [3.1511, 6.3022, 3.1511], [4.72665, 7.87775, 4.72665], [3.1511, 6.3022, 6.3022], [4.72665, 7.87775, 7.87775], [3.1511, 6.3022, 9.4533], [4.72665, 7.87775, 11.02885], [3.1511, 9.4533, 0.0], [4.72665, 11.02885, 1.57555], [3.1511, 9.4533, 3.1511], [4.72665, 11.02885, 4.72665], [3.1511, 9.4533, 6.3022], [4.72665, 11.02885, 7.87775], [3.1511, 9.4533, 9.4533], [4.72665, 11.02885, 11.02885], [6.3022, 0.0, 0.0], [7.87775, 1.57555, 1.57555], [6.3022, 0.0, 3.1511], [7.87775, 1.57555, 4.72665], [6.3022, 0.0, 6.3022], [7.87775, 1.57555, 7.87775], [6.3022, 0.0, 9.4533], [7.87775, 1.57555, 11.02885], [6.3022, 3.1511, 0.0], [7.87775, 4.72665, 1.57555], [6.3022, 3.1511, 3.1511], [7.87775, 4.72665, 4.72665], [6.3022, 3.1511, 6.3022], [7.87775, 4.72665, 7.87775], [6.3022, 3.1511, 9.4533], [7.87775, 4.72665, 11.02885], [6.3022, 6.3022, 0.0], [7.87775, 7.87775, 1.57555], [6.3022, 6.3022, 3.1511], [7.87775, 7.87775, 4.72665], [6.3022, 6.3022, 6.3022], [7.87775, 7.87775, 7.87775], [6.3022, 6.3022, 9.4533], [7.87775, 7.87775, 11.02885], [6.3022, 9.4533, 0.0], [7.87775, 11.02885, 1.57555], [6.3022, 9.4533, 3.1511], [7.87775, 11.02885, 4.72665], [6.3022, 9.4533, 6.3022], [7.87775, 11.02885, 7.87775], [6.3022, 9.4533, 9.4533], [7.87775, 11.02885, 11.02885], [9.4533, 0.0, 0.0], [11.02885, 1.57555, 1.57555], [9.4533, 0.0, 3.1511], [11.02885, 1.57555, 4.72665], [9.4533, 0.0, 6.3022], [11.02885, 1.57555, 7.87775], [9.4533, 0.0, 9.4533], [11.02885, 1.57555, 11.02885], [9.4533, 3.1511, 0.0], [11.02885, 4.72665, 1.57555], [9.4533, 3.1511, 3.1511], [11.02885, 4.72665, 4.72665], [9.4533, 3.1511, 6.3022], [11.02885, 4.72665, 7.87775], [9.4533, 3.1511, 9.4533], [11.02885, 4.72665, 11.02885], [9.4533, 6.3022, 0.0], [11.02885, 7.87775, 1.57555], [9.4533, 6.3022, 3.1511], [11.02885, 7.87775, 4.72665], [9.4533, 6.3022, 6.3022], [11.02885, 7.87775, 7.87775], [9.4533, 6.3022, 9.4533], [11.02885, 7.87775, 11.02885], [9.4533, 9.4533, 0.0], [11.02885, 11.02885, 1.57555], [9.4533, 9.4533, 3.1511], [11.02885, 11.02885, 4.72665], [9.4533, 9.4533, 6.3022], [11.02885, 11.02885, 7.87775], [9.4533, 9.4533, 9.4533], [11.02885, 11.02885, 11.02885]]}, "relaxed_by_dft_angstrom": {"symbols": ["Mo", "Mo", "Mo", "Mo", "Mo", "Mo", "Mo", "Mo", "Mo", "Mo", "Mo", "Mo", "Mo", "Mo", "Mo", "Mo", "Mo", "Mo", "Mo", "Mo", "Mo", "Mo", "Mo", "Mo", "Mo", "Mo", "Mo", "Mo", "Mo", "Mo", "Mo", "Mo", "Mo", "Mo", "Mo", "Mo", "Mo", "Mo", "Mo", "Mo", "Mo", "Mo", "Mo", "Mo", "Mo", "Mo", "Mo", "Mo", "Mo", "Mo", "Mo", "Mo", "Mo", "Mo", "Mo", "Mo", "Mo", "Mo", "Mo", "Mo", "Mo", "Mo", "Mo", "Mo", "Mo", "Mo", "Mo", "Mo", "Mo", "Mo", "Mo", "Mo", "Mo", "Mo", "Mo", "Mo", "Mo", "Mo", "Mo", "Mo", "Mo", "Mo", "Mo", "Mo", "Mo", "Mo", "Mo", "Mo", "Mo", "Mo", "Mo", "Mo", "Mo", "Mo", "Mo", "Mo", "Mo", "Mo", "Mo", "Mo", "Mo", "Mo", "Mo", "Mo", "Mo", "Mo", "Mo", "Mo", "Mo", "Mo", "Mo", "Mo", "Mo", "Mo", "Mo", "Mo", "Mo", "Mo", "Mo", "Mo", "Mo", "Mo", "Mo", "Mo", "Mo", "Mo", "Mo", "Mo"], "cell": [[12.6044, 0.0, 0.0], [0.0, 12.6044, 0.0], [0.0, 0.0, 12.6044]], "positions": [[0.0, 0.0, 0.0], [1.57555, 1.57555, 1.57555], [0.0, 0.0, 3.1511], [1.57555, 1.57555, 4.72665], [0.0, 0.0, 6.3022], [1.57555, 1.57555, 7.87775], [0.0, 0.0, 9.4533], [1.57555, 1.57555, 11.02885], [0.0, 3.1511, 0.0], [1.57555, 4.72665, 1.57555], [0.0, 3.1511, 3.1511], [1.57555, 4.72665, 4.72665], [0.0, 3.1511, 6.3022], [1.57555, 4.72665, 7.87775], [0.0, 3.1511, 9.4533], [1.57555, 4.72665, 11.02885], [0.0, 6.3022, 0.0], [1.57555, 7.87775, 1.57555], [0.0, 6.3022, 3.1511], [1.57555, 7.87775, 4.72665], [0.0, 6.3022, 6.3022], [1.57555, 7.87775, 7.87775], [0.0, 6.3022, 9.4533], [1.57555, 7.87775, 11.02885], [0.0, 9.4533, 0.0], [1.57555, 11.02885, 1.57555], [0.0, 9.4533, 3.1511], [1.57555, 11.02885, 4.72665], [0.0, 9.4533, 6.3022], [1.57555, 11.02885, 7.87775], [0.0, 9.4533, 9.4533], [1.57555, 11.02885, 11.02885], [3.1511, 0.0, 0.0], [4.72665, 1.57555, 1.57555], [3.1511, 0.0, 3.1511], [4.72665, 1.57555, 4.72665], [3.1511, 0.0, 6.3022], [4.72665, 1.57555, 7.87775], [3.1511, 0.0, 9.4533], [4.72665, 1.57555, 11.02885], [3.1511, 3.1511, 0.0], [4.72665, 4.72665, 1.57555], [3.1511, 3.1511, 3.1511], [4.72665, 4.72665, 4.72665], [3.1511, 3.1511, 6.3022], [4.72665, 4.72665, 7.87775], [3.1511, 3.1511, 9.4533], [4.72665, 4.72665, 11.02885], [3.1511, 6.3022, 0.0], [4.72665, 7.87775, 1.57555], [3.1511, 6.3022, 3.1511], [4.72665, 7.87775, 4.72665], [3.1511, 6.3022, 6.3022], [4.72665, 7.87775, 7.87775], [3.1511, 6.3022, 9.4533], [4.72665, 7.87775, 11.02885], [3.1511, 9.4533, 0.0], [4.72665, 11.02885, 1.57555], [3.1511, 9.4533, 3.1511], [4.72665, 11.02885, 4.72665], [3.1511, 9.4533, 6.3022], [4.72665, 11.02885, 7.87775], [3.1511, 9.4533, 9.4533], [4.72665, 11.02885, 11.02885], [6.3022, 0.0, 0.0], [7.87775, 1.57555, 1.57555], [6.3022, 0.0, 3.1511], [7.87775, 1.57555, 4.72665], [6.3022, 0.0, 6.3022], [7.87775, 1.57555, 7.87775], [6.3022, 0.0, 9.4533], [7.87775, 1.57555, 11.02885], [6.3022, 3.1511, 0.0], [7.87775, 4.72665, 1.57555], [6.3022, 3.1511, 3.1511], [7.87775, 4.72665, 4.72665], [6.3022, 3.1511, 6.3022], [7.87775, 4.72665, 7.87775], [6.3022, 3.1511, 9.4533], [7.87775, 4.72665, 11.02885], [6.3022, 6.3022, 0.0], [7.87775, 7.87775, 1.57555], [6.3022, 6.3022, 3.1511], [7.87775, 7.87775, 4.72665], [6.3022, 6.3022, 6.3022], [7.87775, 7.87775, 7.87775], [6.3022, 6.3022, 9.4533], [7.87775, 7.87775, 11.02885], [6.3022, 9.4533, 0.0], [7.87775, 11.02885, 1.57555], [6.3022, 9.4533, 3.1511], [7.87775, 11.02885, 4.72665], [6.3022, 9.4533, 6.3022], [7.87775, 11.02885, 7.87775], [6.3022, 9.4533, 9.4533], [7.87775, 11.02885, 11.02885], [9.4533, 0.0, 0.0], [11.02885, 1.57555, 1.57555], [9.4533, 0.0, 3.1511], [11.02885, 1.57555, 4.72665], [9.4533, 0.0, 6.3022], [11.02885, 1.57555, 7.87775], [9.4533, 0.0, 9.4533], [11.02885, 1.57555, 11.02885], [9.4533, 3.1511, 0.0], [11.02885, 4.72665, 1.57555], [9.4533, 3.1511, 3.1511], [11.02885, 4.72665, 4.72665], [9.4533, 3.1511, 6.3022], [11.02885, 4.72665, 7.87775], [9.4533, 3.1511, 9.4533], [11.02885, 4.72665, 11.02885], [9.4533, 6.3022, 0.0], [11.02885, 7.87775, 1.57555], [9.4533, 6.3022, 3.1511], [11.02885, 7.87775, 4.72665], [9.4533, 6.3022, 6.3022], [11.02885, 7.87775, 7.87775], [9.4533, 6.3022, 9.4533], [11.02885, 7.87775, 11.02885], [9.4533, 9.4533, 0.0], [11.02885, 11.02885, 1.57555], [9.4533, 9.4533, 3.1511], [11.02885, 11.02885, 4.72665], [9.4533, 9.4533, 6.3022], [11.02885, 11.02885, 7.87775], [9.4533, 9.4533, 9.4533], [11.02885, 11.02885, 11.02885]]}}, {"cell": "grain with one W", "site": "in place of one Mo, 14 neighbours at 2.73–3.15 Å and the next at 4.46", "energy_from_the_grain_eV": 0.0, "k_mesh": [6, 6, 6], "energy_eV": -641281.855762465, "stress_GPa": [[0.0298, -0.0, -0.0], [-0.0, 0.0298, -0.0], [-0.0, -0.0, 0.0298]], "total_site_moment_bohr_magnetons": 0.0, "start_made_by": "relaxation in the learned potential PET-OMat", "start_angstrom": {"symbols": ["W", "Mo", "Mo", "Mo", "Mo", "Mo", "Mo", "Mo", "Mo", "Mo", "Mo", "Mo", "Mo", "Mo", "Mo", "Mo", "Mo", "Mo", "Mo", "Mo", "Mo", "Mo", "Mo", "Mo", "Mo", "Mo", "Mo", "Mo", "Mo", "Mo", "Mo", "Mo", "Mo", "Mo", "Mo", "Mo", "Mo", "Mo", "Mo", "Mo", "Mo", "Mo", "Mo", "Mo", "Mo", "Mo", "Mo", "Mo", "Mo", "Mo", "Mo", "Mo", "Mo", "Mo", "Mo", "Mo", "Mo", "Mo", "Mo", "Mo", "Mo", "Mo", "Mo", "Mo", "Mo", "Mo", "Mo", "Mo", "Mo", "Mo", "Mo", "Mo", "Mo", "Mo", "Mo", "Mo", "Mo", "Mo", "Mo", "Mo", "Mo", "Mo", "Mo", "Mo", "Mo", "Mo", "Mo", "Mo", "Mo", "Mo", "Mo", "Mo", "Mo", "Mo", "Mo", "Mo", "Mo", "Mo", "Mo", "Mo", "Mo", "Mo", "Mo", "Mo", "Mo", "Mo", "Mo", "Mo", "Mo", "Mo", "Mo", "Mo", "Mo", "Mo", "Mo", "Mo", "Mo", "Mo", "Mo", "Mo", "Mo", "Mo", "Mo", "Mo", "Mo", "Mo", "Mo", "Mo"], "cell": [[12.6044, 0.0, 0.0], [0.0, 12.6044, 0.0], [0.0, 0.0, 12.6044]], "positions": [[0.000457, 0.001355, 0.004553], [1.577887, 1.578785, 1.581982], [0.000457, 0.001355, 3.154173], [1.57607, 1.576968, 4.731394], [0.000457, 0.001355, 6.306753], [1.57607, 1.576968, 7.882111], [0.000457, 0.001355, 9.459333], [1.577887, 1.578785, 11.031523], [0.000457, 3.150975, 0.004553], [1.57607, 4.728197, 1.580166], [0.000457, 3.153925, 3.157122], [1.576217, 4.728286, 4.731483], [0.000457, 3.152398, 6.306753], [1.576217, 4.728286, 7.882023], [0.000457, 3.153925, 9.456383], [1.57607, 4.728197, 11.03334], [0.000457, 6.303555, 0.004553], [1.57607, 7.878914, 1.580166], [0.000457, 6.303555, 3.155595], [1.576217, 7.878825, 4.731483], [0.000457, 6.303555, 6.306753], [1.576217, 7.878825, 7.882023], [0.000457, 6.303555, 9.45791], [1.57607, 7.878914, 11.03334], [0.000457, 9.456135, 0.004553], [1.577887, 11.028326, 1.581982], [0.000457, 9.453186, 3.157122], [1.57607, 11.030142, 4.731394], [0.000457, 9.454713, 6.306753], [1.57607, 11.030142, 7.882111], [0.000457, 9.453186, 9.456383], [1.577887, 11.028326, 11.031523], [3.150077, 0.001355, 0.004553], [4.727299, 1.576968, 1.580166], [3.153027, 0.001355, 3.157122], [4.727387, 1.577115, 4.731483], [3.1515, 0.001355, 6.306753], [4.727387, 1.577115, 7.882023], [3.153027, 0.001355, 9.456383], [4.727299, 1.576968, 11.03334], [3.153027, 3.153925, 0.004553], [4.727387, 4.728286, 1.580313], [3.152264, 3.153162, 3.156359], [4.727287, 4.728185, 4.731382], [3.151351, 3.152249, 6.306753], [4.727287, 4.728185, 7.882123], [3.152264, 3.153162, 9.457146], [4.727387, 4.728286, 11.033193], [3.1515, 6.303555, 0.004553], [4.727387, 7.878825, 1.580313], [3.151351, 6.303555, 3.155447], [4.727287, 7.878926, 4.731382], [3.151575, 6.303555, 6.306753], [4.727287, 7.878926, 7.882123], [3.151351, 6.303555, 9.458059], [4.727387, 7.878825, 11.033193], [3.153027, 9.453186, 0.004553], [4.727299, 11.030142, 1.580166], [3.152264, 9.453949, 3.156359], [4.727387, 11.029995, 4.731483], [3.151351, 9.454861, 6.306753], [4.727387, 11.029995, 7.882023], [3.152264, 9.453949, 9.457146], [4.727299, 11.030142, 11.03334], [6.302657, 0.001355, 0.004553], [7.878016, 1.576968, 1.580166], [6.302657, 0.001355, 3.155595], [7.877927, 1.577115, 4.731483], [6.302657, 0.001355, 6.306753], [7.877927, 1.577115, 7.882023], [6.302657, 0.001355, 9.45791], [7.878016, 1.576968, 11.03334], [6.302657, 3.152398, 0.004553], [7.877927, 4.728286, 1.580313], [6.302657, 3.152249, 3.155447], [7.878028, 4.728185, 4.731382], [6.302657, 3.152473, 6.306753], [7.878028, 4.728185, 7.882123], [6.302657, 3.152249, 9.458059], [7.877927, 4.728286, 11.033193], [6.302657, 6.303555, 0.004553], [7.877927, 7.878825, 1.580313], [6.302657, 6.303555, 3.155671], [7.878028, 7.878926, 4.731382], [6.302657, 6.303555, 6.306753], [7.878028, 7.878926, 7.882123], [6.302657, 6.303555, 9.457835], [7.877927, 7.878825, 11.033193], [6.302657, 9.454713, 0.004553], [7.878016, 11.030142, 1.580166], [6.302657, 9.454861, 3.155447], [7.877927, 11.029995, 4.731483], [6.302657, 9.454637, 6.306753], [7.877927, 11.029995, 7.882023], [6.302657, 9.454861, 9.458059], [7.878016, 11.030142, 11.03334], [9.455237, 0.001355, 0.004553], [11.027428, 1.578785, 1.581982], [9.452288, 0.001355, 3.157122], [11.029244, 1.576968, 4.731394], [9.453815, 0.001355, 6.306753], [11.029244, 1.576968, 7.882111], [9.452288, 0.001355, 9.456383], [11.027428, 1.578785, 11.031523], [9.452288, 3.153925, 0.004553], [11.029244, 4.728197, 1.580166], [9.453051, 3.153162, 3.156359], [11.029097, 4.728286, 4.731483], [9.453963, 3.152249, 6.306753], [11.029097, 4.728286, 7.882023], [9.453051, 3.153162, 9.457146], [11.029244, 4.728197, 11.03334], [9.453815, 6.303555, 0.004553], [11.029244, 7.878914, 1.580166], [9.453963, 6.303555, 3.155447], [11.029097, 7.878825, 4.731483], [9.453739, 6.303555, 6.306753], [11.029097, 7.878825, 7.882023], [9.453963, 6.303555, 9.458059], [11.029244, 7.878914, 11.03334], [9.452288, 9.453186, 0.004553], [11.027428, 11.028326, 1.581982], [9.453051, 9.453949, 3.156359], [11.029244, 11.030142, 4.731394], [9.453963, 9.454861, 6.306753], [11.029244, 11.030142, 7.882111], [9.453051, 9.453949, 9.457146], [11.027428, 11.028326, 11.031523]]}, "relaxed_by_dft_angstrom": {"symbols": ["W", "Mo", "Mo", "Mo", "Mo", "Mo", "Mo", "Mo", "Mo", "Mo", "Mo", "Mo", "Mo", "Mo", "Mo", "Mo", "Mo", "Mo", "Mo", "Mo", "Mo", "Mo", "Mo", "Mo", "Mo", "Mo", "Mo", "Mo", "Mo", "Mo", "Mo", "Mo", "Mo", "Mo", "Mo", "Mo", "Mo", "Mo", "Mo", "Mo", "Mo", "Mo", "Mo", "Mo", "Mo", "Mo", "Mo", "Mo", "Mo", "Mo", "Mo", "Mo", "Mo", "Mo", "Mo", "Mo", "Mo", "Mo", "Mo", "Mo", "Mo", "Mo", "Mo", "Mo", "Mo", "Mo", "Mo", "Mo", "Mo", "Mo", "Mo", "Mo", "Mo", "Mo", "Mo", "Mo", "Mo", "Mo", "Mo", "Mo", "Mo", "Mo", "Mo", "Mo", "Mo", "Mo", "Mo", "Mo", "Mo", "Mo", "Mo", "Mo", "Mo", "Mo", "Mo", "Mo", "Mo", "Mo", "Mo", "Mo", "Mo", "Mo", "Mo", "Mo", "Mo", "Mo", "Mo", "Mo", "Mo", "Mo", "Mo", "Mo", "Mo", "Mo", "Mo", "Mo", "Mo", "Mo", "Mo", "Mo", "Mo", "Mo", "Mo", "Mo", "Mo", "Mo", "Mo", "Mo"], "cell": [[12.6044, 0.0, 0.0], [0.0, 12.6044, 0.0], [0.0, 0.0, 12.6044]], "positions": [[0.000457, 0.001355, 0.004553], [1.577887, 1.578785, 1.581982], [0.000457, 0.001355, 3.154173], [1.57607, 1.576968, 4.731394], [0.000457, 0.001355, 6.306753], [1.57607, 1.576968, 7.882111], [0.000457, 0.001355, 9.459333], [1.577887, 1.578785, 11.031523], [0.000457, 3.150975, 0.004553], [1.57607, 4.728197, 1.580166], [0.000457, 3.153925, 3.157122], [1.576217, 4.728285, 4.731483], [0.000457, 3.152398, 6.306753], [1.576217, 4.728285, 7.882023], [0.000457, 3.153925, 9.456383], [1.57607, 4.728197, 11.03334], [0.000457, 6.303555, 0.004553], [1.57607, 7.878914, 1.580166], [0.000457, 6.303555, 3.155595], [1.576217, 7.878825, 4.731483], [0.000457, 6.303555, 6.306753], [1.576217, 7.878825, 7.882023], [0.000457, 6.303555, 9.45791], [1.57607, 7.878914, 11.03334], [0.000457, 9.456135, 0.004553], [1.577887, 11.028326, 1.581982], [0.000457, 9.453186, 3.157122], [1.57607, 11.030142, 4.731394], [0.000457, 9.454713, 6.306753], [1.57607, 11.030142, 7.882111], [0.000457, 9.453186, 9.456383], [1.577887, 11.028326, 11.031523], [3.150077, 0.001355, 0.004553], [4.727299, 1.576968, 1.580166], [3.153027, 0.001355, 3.157122], [4.727387, 1.577115, 4.731483], [3.1515, 0.001355, 6.306753], [4.727387, 1.577115, 7.882023], [3.153027, 0.001355, 9.456383], [4.727299, 1.576968, 11.03334], [3.153027, 3.153925, 0.004553], [4.727387, 4.728285, 1.580313], [3.152264, 3.153162, 3.156359], [4.727287, 4.728185, 4.731382], [3.151351, 3.152249, 6.306753], [4.727287, 4.728185, 7.882123], [3.152264, 3.153162, 9.457146], [4.727387, 4.728285, 11.033193], [3.1515, 6.303555, 0.004553], [4.727387, 7.878825, 1.580313], [3.151351, 6.303555, 3.155447], [4.727287, 7.878926, 4.731382], [3.151575, 6.303555, 6.306753], [4.727287, 7.878926, 7.882123], [3.151351, 6.303555, 9.458059], [4.727387, 7.878825, 11.033193], [3.153027, 9.453186, 0.004553], [4.727299, 11.030142, 1.580166], [3.152264, 9.453949, 3.156359], [4.727387, 11.029995, 4.731483], [3.151351, 9.454861, 6.306753], [4.727387, 11.029995, 7.882023], [3.152264, 9.453949, 9.457146], [4.727299, 11.030142, 11.03334], [6.302657, 0.001355, 0.004553], [7.878016, 1.576968, 1.580166], [6.302657, 0.001355, 3.155595], [7.877927, 1.577115, 4.731483], [6.302657, 0.001355, 6.306753], [7.877927, 1.577115, 7.882023], [6.302657, 0.001355, 9.45791], [7.878016, 1.576968, 11.03334], [6.302657, 3.152398, 0.004553], [7.877927, 4.728285, 1.580313], [6.302657, 3.152249, 3.155447], [7.878028, 4.728185, 4.731382], [6.302657, 3.152473, 6.306753], [7.878028, 4.728185, 7.882123], [6.302657, 3.152249, 9.458059], [7.877927, 4.728285, 11.033193], [6.302657, 6.303555, 0.004553], [7.877927, 7.878825, 1.580313], [6.302657, 6.303555, 3.155671], [7.878028, 7.878926, 4.731382], [6.302657, 6.303555, 6.306753], [7.878028, 7.878926, 7.882123], [6.302657, 6.303555, 9.457835], [7.877927, 7.878825, 11.033193], [6.302657, 9.454713, 0.004553], [7.878016, 11.030142, 1.580166], [6.302657, 9.454861, 3.155447], [7.877927, 11.029995, 4.731483], [6.302657, 9.454637, 6.306753], [7.877927, 11.029995, 7.882023], [6.302657, 9.454861, 9.458059], [7.878016, 11.030142, 11.03334], [9.455237, 0.001355, 0.004553], [11.027428, 1.578785, 1.581982], [9.452288, 0.001355, 3.157122], [11.029244, 1.576968, 4.731394], [9.453815, 0.001355, 6.306753], [11.029244, 1.576968, 7.882111], [9.452288, 0.001355, 9.456383], [11.027428, 1.578785, 11.031523], [9.452288, 3.153925, 0.004553], [11.029244, 4.728197, 1.580166], [9.453051, 3.153162, 3.156359], [11.029097, 4.728285, 4.731483], [9.453963, 3.152249, 6.306753], [11.029097, 4.728285, 7.882023], [9.453051, 3.153162, 9.457146], [11.029244, 4.728197, 11.03334], [9.453815, 6.303555, 0.004553], [11.029244, 7.878914, 1.580166], [9.453963, 6.303555, 3.155447], [11.029097, 7.878825, 4.731483], [9.453739, 6.303555, 6.306753], [11.029097, 7.878825, 7.882023], [9.453963, 6.303555, 9.458059], [11.029244, 7.878914, 11.03334], [9.452288, 9.453186, 0.004553], [11.027428, 11.028326, 1.581982], [9.453051, 9.453949, 3.156359], [11.029244, 11.030142, 4.731394], [9.453963, 9.454861, 6.306753], [11.029244, 11.030142, 7.882111], [9.453051, 9.453949, 9.457146], [11.027428, 11.028326, 11.031523]]}}, {"cell": "clean Σ3(111) tilt boundary", "k_mesh": [5, 5, 2], "energy_eV": -476871.49597638065, "stress_GPa": [[2.1327, -0.0106, -0.0031], [-0.0106, 2.119, -0.0477], [-0.0031, -0.0477, 0.9486]], "total_site_moment_bohr_magnetons": 0.0, "start_made_by": "relaxation in the learned potential PET-OMat", "start_angstrom": {"symbols": ["Mo", "Mo", "Mo", "Mo", "Mo", "Mo", "Mo", "Mo", "Mo", "Mo", "Mo", "Mo", "Mo", "Mo", "Mo", "Mo", "Mo", "Mo", "Mo", "Mo", "Mo", "Mo", "Mo", "Mo", "Mo", "Mo", "Mo", "Mo", "Mo", "Mo", "Mo", "Mo", "Mo", "Mo", "Mo", "Mo", "Mo", "Mo", "Mo", "Mo", "Mo", "Mo", "Mo", "Mo", "Mo", "Mo", "Mo", "Mo", "Mo", "Mo", "Mo", "Mo", "Mo", "Mo", "Mo", "Mo", "Mo", "Mo", "Mo", "Mo", "Mo", "Mo", "Mo", "Mo", "Mo", "Mo", "Mo", "Mo", "Mo", "Mo", "Mo", "Mo", "Mo", "Mo", "Mo", "Mo", "Mo", "Mo", "Mo", "Mo", "Mo", "Mo", "Mo", "Mo", "Mo", "Mo", "Mo", "Mo", "Mo", "Mo", "Mo", "Mo", "Mo", "Mo", "Mo", "Mo"], "cell": [[8.912657, 0.0, 0.0], [4.456328, 7.718587, 0.0], [-1.931076, 0.771859, 22.430559]], "positions": [[-0.902626, 1.562331, 17.290466], [1.399694, 2.72393, 18.512611], [3.628939, 4.012371, 19.229863], [-0.82497, 1.433999, 20.139424], [1.400977, 2.724007, 21.103054], [3.631038, 4.007791, 21.969558], [1.105023, 0.664023, 0.485486], [3.335085, 1.947806, 1.35199], [5.561031, 3.237814, 2.315621], [1.107122, 0.659443, 3.225182], [3.336367, 1.947883, 3.942433], [5.638687, 3.109482, 5.164578], [1.254547, 2.976905, 16.066221], [5.712955, 8.122096, 15.34456], [3.481143, 1.694458, 14.435229], [1.254851, 2.977047, 13.47698], [5.709964, 8.125701, 12.613772], [3.482292, 1.692371, 11.679407], [1.25377, 2.979443, 10.775637], [1.254262, 0.405406, 9.841272], [3.48121, 1.694767, 8.978065], [1.254918, 2.977355, 8.019815], [1.25127, 0.409011, 7.110484], [3.481514, 1.694908, 6.388823], [1.325538, 5.421625, 17.290466], [3.627858, 6.583223, 18.512611], [5.857103, 7.871664, 19.229863], [1.403195, 5.293293, 20.139424], [3.629141, 6.5833, 21.103054], [5.859202, 7.867084, 21.969558], [3.333187, 4.523316, 0.485486], [5.563249, 5.8071, 1.35199], [7.789195, 7.097108, 2.315621], [3.335286, 4.518736, 3.225182], [5.564531, 5.807177, 3.942433], [7.866851, 6.968776, 5.164578], [3.482712, 6.836199, 16.066221], [3.484791, 4.262803, 15.34456], [5.709307, 5.553752, 14.435229], [3.483015, 6.83634, 13.47698], [3.4818, 4.266408, 12.613772], [5.710456, 5.551664, 11.679407], [3.481934, 6.838736, 10.775637], [3.482426, 4.264699, 9.841272], [5.709375, 5.55406, 8.978065], [3.483082, 6.836649, 8.019815], [3.479435, 4.268304, 7.110484], [5.709678, 5.554202, 6.388823], [3.553702, 1.562331, 17.290466], [5.856023, 2.72393, 18.512611], [8.085267, 4.012371, 19.229863], [3.631359, 1.433999, 20.139424], [5.857305, 2.724007, 21.103054], [8.087367, 4.007791, 21.969558], [5.561351, 0.664023, 0.485486], [7.791413, 1.947806, 1.35199], [10.017359, 3.237814, 2.315621], [5.56345, 0.659443, 3.225182], [7.792695, 1.947883, 3.942433], [10.095016, 3.109482, 5.164578], [5.710876, 2.976905, 16.066221], [10.169283, 8.122096, 15.34456], [7.937472, 1.694458, 14.435229], [5.711179, 2.977047, 13.47698], [10.166292, 8.125701, 12.613772], [7.93862, 1.692371, 11.679407], [5.710098, 2.979443, 10.775637], [5.71059, 0.405406, 9.841272], [7.937539, 1.694767, 8.978065], [5.711246, 2.977355, 8.019815], [5.707599, 0.409011, 7.110484], [7.937842, 1.694908, 6.388823], [5.781867, 5.421625, 17.290466], [8.084187, 6.583223, 18.512611], [10.313432, 7.871664, 19.229863], [5.859523, 5.293293, 20.139424], [8.085469, 6.5833, 21.103054], [10.315531, 7.867084, 21.969558], [7.789516, 4.523316, 0.485486], [10.019577, 5.8071, 1.35199], [12.245523, 7.097108, 2.315621], [7.791615, 4.518736, 3.225182], [10.020859, 5.807177, 3.942433], [12.32318, 6.968776, 5.164578], [7.93904, 6.836199, 16.066221], [7.941119, 4.262803, 15.34456], [10.165636, 5.553752, 14.435229], [7.939343, 6.83634, 13.47698], [7.938128, 4.266408, 12.613772], [10.166784, 5.551664, 11.679407], [7.938262, 6.838736, 10.775637], [7.938754, 4.264699, 9.841272], [10.165703, 5.55406, 8.978065], [7.93941, 6.836649, 8.019815], [7.935763, 4.268304, 7.110484], [10.166006, 5.554202, 6.388823]]}, "relaxed_by_dft_angstrom": {"symbols": ["Mo", "Mo", "Mo", "Mo", "Mo", "Mo", "Mo", "Mo", "Mo", "Mo", "Mo", "Mo", "Mo", "Mo", "Mo", "Mo", "Mo", "Mo", "Mo", "Mo", "Mo", "Mo", "Mo", "Mo", "Mo", "Mo", "Mo", "Mo", "Mo", "Mo", "Mo", "Mo", "Mo", "Mo", "Mo", "Mo", "Mo", "Mo", "Mo", "Mo", "Mo", "Mo", "Mo", "Mo", "Mo", "Mo", "Mo", "Mo", "Mo", "Mo", "Mo", "Mo", "Mo", "Mo", "Mo", "Mo", "Mo", "Mo", "Mo", "Mo", "Mo", "Mo", "Mo", "Mo", "Mo", "Mo", "Mo", "Mo", "Mo", "Mo", "Mo", "Mo", "Mo", "Mo", "Mo", "Mo", "Mo", "Mo", "Mo", "Mo", "Mo", "Mo", "Mo", "Mo", "Mo", "Mo", "Mo", "Mo", "Mo", "Mo", "Mo", "Mo", "Mo", "Mo", "Mo", "Mo"], "cell": [[8.912657, 0.0, 0.0], [4.456328, 7.718587, 0.0], [-1.931076, 0.771859, 22.430559]], "positions": [[-0.900266, 1.562659, 17.299248], [1.403379, 2.722577, 18.505559], [3.626514, 4.017454, 19.21225], [-0.82319, 1.432791, 20.157596], [1.39836, 2.728034, 21.085466], [3.630454, 4.008203, 21.99138], [1.105607, 0.66361, 0.463664], [3.337702, 1.943779, 1.369579], [5.559251, 3.239023, 2.297448], [1.109548, 0.654359, 3.242795], [3.332682, 1.949237, 3.949485], [5.636327, 3.109155, 5.155797], [1.253321, 2.978602, 16.075356], [5.714002, 8.118224, 15.353528], [3.479322, 1.69687, 14.428457], [1.25583, 2.973703, 13.498294], [5.709014, 8.126909, 12.601157], [3.481327, 1.693572, 11.690782], [1.254734, 2.978241, 10.764262], [1.255211, 0.404198, 9.853887], [3.480231, 1.69811, 8.95675], [1.256739, 2.974943, 8.026587], [1.250223, 0.412883, 7.101516], [3.48274, 1.693211, 6.379689], [1.327898, 5.421952, 17.299248], [3.631543, 6.58187, 18.505559], [5.854678, 7.876748, 19.21225], [1.404974, 5.292084, 20.157596], [3.626524, 6.587328, 21.085466], [5.858618, 7.867497, 21.99138], [3.333771, 4.522904, 0.463664], [5.565866, 5.803073, 1.369579], [7.787415, 7.098316, 2.297448], [3.337712, 4.513653, 3.242795], [5.560846, 5.80853, 3.949485], [7.864491, 6.968448, 5.155797], [3.481485, 6.837896, 16.075356], [3.485838, 4.258931, 15.353528], [5.707486, 5.556164, 14.428457], [3.483994, 6.832996, 13.498294], [3.48085, 4.267615, 12.601157], [5.709491, 5.552866, 11.690782], [3.482898, 6.837535, 10.764262], [3.483375, 4.263492, 9.853887], [5.708395, 5.557404, 8.95675], [3.484903, 6.834237, 8.026587], [3.478387, 4.272176, 7.101516], [5.710904, 5.552505, 6.379689], [3.556062, 1.562659, 17.299248], [5.859707, 2.722577, 18.505559], [8.082842, 4.017454, 19.21225], [3.633139, 1.432791, 20.157596], [5.854688, 2.728034, 21.085466], [8.086783, 4.008203, 21.99138], [5.561936, 0.66361, 0.463664], [7.79403, 1.943779, 1.369579], [10.01558, 3.239023, 2.297448], [5.565876, 0.654359, 3.242795], [7.789011, 1.949237, 3.949485], [10.092656, 3.109155, 5.155797], [5.70965, 2.978602, 16.075356], [10.17033, 8.118224, 15.353528], [7.935651, 1.69687, 14.428457], [5.712159, 2.973703, 13.498294], [10.165342, 8.126909, 12.601157], [7.937656, 1.693572, 11.690782], [5.711063, 2.978241, 10.764262], [5.71154, 0.404198, 9.853887], [7.936559, 1.69811, 8.95675], [5.713068, 2.974943, 8.026587], [5.706552, 0.412883, 7.101516], [7.939069, 1.693211, 6.379689], [5.784226, 5.421952, 17.299248], [8.087871, 6.58187, 18.505559], [10.311006, 7.876748, 19.21225], [5.861303, 5.292084, 20.157596], [8.082852, 6.587328, 21.085466], [10.314947, 7.867497, 21.99138], [7.7901, 4.522904, 0.463664], [10.022194, 5.803073, 1.369579], [12.243744, 7.098316, 2.297448], [7.79404, 4.513653, 3.242795], [10.017175, 5.80853, 3.949485], [12.32082, 6.968448, 5.155797], [7.937814, 6.837896, 16.075356], [7.942166, 4.258931, 15.353528], [10.163815, 5.556164, 14.428457], [7.940323, 6.832996, 13.498294], [7.937178, 4.267615, 12.601157], [10.16582, 5.552866, 11.690782], [7.939227, 6.837535, 10.764262], [7.939704, 4.263492, 9.853887], [10.164723, 5.557404, 8.95675], [7.941232, 6.834237, 8.026587], [7.934716, 4.272176, 7.101516], [10.167233, 5.552505, 6.379689]]}}, {"cell": "Σ3(111) tilt boundary with one W", "site": "in place of one Mo, 0.0 Å from site 4, 14 neighbours at 2.73–3.16 Å and the next at 4.45", "energy_from_the_grain_eV": -0.001, "k_mesh": [5, 5, 2], "energy_eV": -482301.201988536, "stress_GPa": [[2.0881, -0.012, 0.0186], [-0.012, 2.0737, -0.076], [0.0186, -0.076, 0.9467]], "total_site_moment_bohr_magnetons": 0.0, "start_made_by": "relaxation in the learned potential PET-OMat", "start_angstrom": {"symbols": ["Mo", "Mo", "Mo", "Mo", "Mo", "Mo", "Mo", "Mo", "Mo", "Mo", "Mo", "Mo", "Mo", "Mo", "Mo", "Mo", "Mo", "Mo", "Mo", "Mo", "Mo", "Mo", "Mo", "Mo", "Mo", "Mo", "Mo", "Mo", "Mo", "Mo", "Mo", "Mo", "Mo", "Mo", "Mo", "Mo", "Mo", "Mo", "Mo", "Mo", "Mo", "Mo", "Mo", "Mo", "Mo", "Mo", "Mo", "Mo", "Mo", "Mo", "Mo", "Mo", "Mo", "Mo", "Mo", "Mo", "Mo", "Mo", "Mo", "Mo", "Mo", "Mo", "Mo", "Mo", "Mo", "Mo", "Mo", "Mo", "Mo", "Mo", "Mo", "Mo", "Mo", "Mo", "Mo", "Mo", "Mo", "Mo", "Mo", "Mo", "W", "Mo", "Mo", "Mo", "Mo", "Mo", "Mo", "Mo", "Mo", "Mo", "Mo", "Mo", "Mo", "Mo", "Mo", "Mo"], "cell": [[8.912657, 0.0, 0.0], [4.456328, 7.718587, 0.0], [-1.931076, 0.771859, 22.430559]], "positions": [[-0.898681, 1.565791, 17.304051], [1.409853, 2.728648, 18.509988], [3.63285, 4.022982, 19.216323], [-0.816732, 1.438135, 20.161963], [1.404572, 2.733317, 21.090451], [3.636998, 4.013192, 21.995499], [1.111616, 0.668158, 0.468643], [3.343952, 1.948908, 1.372663], [5.566388, 3.244037, 2.303], [1.119749, 0.661032, 3.247706], [3.339189, 1.955004, 3.953945], [5.638768, 3.112915, 5.162357], [1.249109, 2.981685, 16.080246], [5.710581, 8.121337, 15.358494], [3.475236, 1.699466, 14.43377], [1.252048, 2.976277, 13.502975], [5.705317, 8.129309, 12.606053], [3.477568, 1.696036, 11.695792], [1.251053, 2.980697, 10.769583], [1.251379, 0.406703, 9.858948], [3.476373, 1.701067, 8.961472], [1.253, 2.977819, 8.03272], [1.246941, 0.416517, 7.106844], [3.478581, 1.696901, 6.384529], [1.329567, 5.42499, 17.304651], [3.637898, 6.587712, 18.509085], [5.861213, 7.882619, 19.216164], [1.411391, 5.2976, 20.16222], [3.633566, 6.592299, 21.088082], [5.865171, 7.872457, 21.995424], [3.340334, 4.528142, 0.468675], [5.573183, 5.807668, 1.373699], [7.793937, 7.10304, 2.30292], [3.344537, 4.51557, 3.247629], [5.566731, 5.814204, 3.954991], [7.866063, 6.970941, 5.161839], [3.477394, 6.841398, 16.079495], [3.482202, 4.261926, 15.358815], [5.703482, 5.558623, 14.433859], [3.480246, 6.835606, 13.502473], [3.477093, 4.27003, 12.606081], [5.705775, 5.555288, 11.695906], [3.479076, 6.840061, 10.76955], [3.479652, 4.266268, 9.858917], [5.704369, 5.560434, 8.961836], [3.481051, 6.837105, 8.030878], [3.474885, 4.27546, 7.106376], [5.707956, 5.555849, 6.385212], [3.557625, 1.565872, 17.30411], [5.866188, 2.728768, 18.509154], [8.089571, 4.023102, 19.216211], [3.639723, 1.438041, 20.162141], [5.860865, 2.734411, 21.088096], [8.093491, 4.013191, 21.995439], [5.569291, 0.668075, 0.468723], [7.800246, 1.950583, 1.373124], [10.021669, 3.244122, 2.303124], [5.569297, 0.661113, 3.247426], [7.79567, 1.95186, 3.954849], [10.093413, 3.112897, 5.162601], [5.705386, 2.981685, 16.079707], [10.166783, 8.121155, 15.358368], [7.931639, 1.699428, 14.433714], [5.708389, 2.976292, 13.502784], [10.161552, 8.129334, 12.605984], [7.933956, 1.69609, 11.69593], [5.707222, 2.980655, 10.769522], [5.707957, 0.406731, 9.858854], [7.932861, 1.700808, 8.961755], [5.708852, 2.977767, 8.03279], [5.702747, 0.416467, 7.106769], [7.934849, 1.698799, 6.385592], [5.785726, 5.425047, 17.304188], [8.094347, 6.5877, 18.509113], [10.3175, 7.882593, 19.215628], [5.867707, 5.297564, 20.161619], [8.088077, 6.592227, 21.088073], [10.32151, 7.872403, 21.995936], [7.796792, 4.52774, 0.467994], [10.027151, 5.807613, 1.373392], [12.251052, 7.102163, 2.304458], [7.800608, 4.518669, 3.249227], [10.024651, 5.814472, 3.954688], [12.322395, 6.972227, 5.162699], [7.933593, 6.841343, 16.079718], [7.938829, 4.261886, 15.358737], [10.159979, 5.558583, 14.433955], [7.936687, 6.835626, 13.502772], [7.933611, 4.270068, 12.606203], [10.162097, 5.555274, 11.695944], [7.935457, 6.84008, 10.769394], [7.936073, 4.266148, 9.859295], [10.161325, 5.56036, 8.961608], [7.937294, 6.837315, 8.032703], [7.931172, 4.27587, 7.109063], [10.161859, 5.555749, 6.384931]]}, "relaxed_by_dft_angstrom": {"symbols": ["Mo", "Mo", "Mo", "Mo", "Mo", "Mo", "Mo", "Mo", "Mo", "Mo", "Mo", "Mo", "Mo", "Mo", "Mo", "Mo", "Mo", "Mo", "Mo", "Mo", "Mo", "Mo", "Mo", "Mo", "Mo", "Mo", "Mo", "Mo", "Mo", "Mo", "Mo", "Mo", "Mo", "Mo", "Mo", "Mo", "Mo", "Mo", "Mo", "Mo", "Mo", "Mo", "Mo", "Mo", "Mo", "Mo", "Mo", "Mo", "Mo", "Mo", "Mo", "Mo", "Mo", "Mo", "Mo", "Mo", "Mo", "Mo", "Mo", "Mo", "Mo", "Mo", "Mo", "Mo", "Mo", "Mo", "Mo", "Mo", "Mo", "Mo", "Mo", "Mo", "Mo", "Mo", "Mo", "Mo", "Mo", "Mo", "Mo", "Mo", "W", "Mo", "Mo", "Mo", "Mo", "Mo", "Mo", "Mo", "Mo", "Mo", "Mo", "Mo", "Mo", "Mo", "Mo", "Mo"], "cell": [[8.912657, 0.0, 0.0], [4.456328, 7.718587, 0.0], [-1.931076, 0.771859, 22.430559]], "positions": [[-0.898675, 1.566982, 17.304316], [1.408857, 2.72817, 18.510698], [3.632037, 4.022232, 19.216297], [-0.816879, 1.437972, 20.161567], [1.404855, 2.732514, 21.090756], [3.636918, 4.012854, 21.99651], [1.11087, 0.667669, 0.469437], [3.344157, 1.948436, 1.374093], [5.567736, 3.243695, 2.303373], [1.117992, 0.659501, 3.246233], [3.340357, 1.953053, 3.953465], [5.637374, 3.113437, 5.162733], [1.250548, 2.980217, 16.0803], [5.711466, 8.120605, 15.359231], [3.47602, 1.699122, 14.433255], [1.252627, 2.976564, 13.50349], [5.705297, 8.129609, 12.605933], [3.477534, 1.696487, 11.695903], [1.250521, 2.981641, 10.769085], [1.250716, 0.407504, 9.858664], [3.476154, 1.701848, 8.96114], [1.252457, 2.979016, 8.032576], [1.245785, 0.416908, 7.104985], [3.478109, 1.698121, 6.383334], [1.329263, 5.425776, 17.304426], [3.637003, 6.587409, 18.509816], [5.860639, 7.882166, 19.216105], [1.411253, 5.297324, 20.161551], [3.633743, 6.591585, 21.08881], [5.865277, 7.87237, 21.996471], [3.340444, 4.529145, 0.469316], [5.573398, 5.807075, 1.373814], [7.794716, 7.101394, 2.303315], [3.344272, 4.515439, 3.24591], [5.565482, 5.813791, 3.954719], [7.865654, 6.973678, 5.161869], [3.478637, 6.839817, 16.079781], [3.483225, 4.261197, 15.359428], [5.704105, 5.558447, 14.433267], [3.480733, 6.835884, 13.503241], [3.477143, 4.270406, 12.605944], [5.705644, 5.555837, 11.696291], [3.478649, 6.841053, 10.768985], [3.479195, 4.267455, 9.858758], [5.703948, 5.561141, 8.961728], [3.480104, 6.838449, 8.029171], [3.474284, 4.27656, 7.104836], [5.708028, 5.556315, 6.385346], [3.557147, 1.566973, 17.30424], [5.86518, 2.727938, 18.509752], [8.089156, 4.022202, 19.21635], [3.639284, 1.438004, 20.161506], [5.861003, 2.733583, 21.088293], [8.093849, 4.01273, 21.996597], [5.570431, 0.667415, 0.469487], [7.800473, 1.95063, 1.372879], [10.021294, 3.243894, 2.303802], [5.570976, 0.65912, 3.24633], [7.796222, 1.947547, 3.953754], [10.093911, 3.113396, 5.164127], [5.70674, 2.980561, 16.07962], [10.167794, 8.120537, 15.359751], [7.932326, 1.699071, 14.433229], [5.708901, 2.976557, 13.503322], [10.16156, 8.129679, 12.605952], [7.933912, 1.696361, 11.696244], [5.706933, 2.98163, 10.76894], [5.707494, 0.407601, 9.858665], [7.932537, 1.701357, 8.961646], [5.708146, 2.978978, 8.032245], [5.702715, 0.41693, 7.104715], [7.934771, 1.700997, 6.385834], [5.785563, 5.426159, 17.304034], [8.093462, 6.587388, 18.509746], [10.316952, 7.881765, 19.214134], [5.867634, 5.29721, 20.161806], [8.088382, 6.591653, 21.088449], [10.321753, 7.872103, 21.996452], [7.797011, 4.527476, 0.467678], [10.027031, 5.806786, 1.373227], [12.251895, 7.100637, 2.307094], [7.800855, 4.517354, 3.254019], [10.028444, 5.8145, 3.954254], [12.321149, 6.974622, 5.157889], [7.934824, 6.839838, 16.079681], [7.939685, 4.261253, 15.359563], [10.160545, 5.55846, 14.43333], [7.937101, 6.83591, 13.503299], [7.933394, 4.270437, 12.606157], [10.162148, 5.555824, 11.696284], [7.935072, 6.841001, 10.768849], [7.935361, 4.267243, 9.859559], [10.160966, 5.561065, 8.961618], [7.936672, 6.838861, 8.031878], [7.930322, 4.276355, 7.108995], [10.160564, 5.555733, 6.385352]]}}, {"cell": "Σ3(111) tilt boundary with one W", "site": "in place of one Mo, 0.0 Å from site 5, with like sites only 2.73 Å apart, 14 neighbours at 2.72–3.16 Å and the next at 4.33", "energy_from_the_grain_eV": 0.001, "k_mesh": [5, 5, 2], "energy_eV": -482301.2005695971, "stress_GPa": [[2.0937, -0.0106, 0.0109], [-0.0106, 2.0814, -0.061], [0.0109, -0.061, 0.931]], "total_site_moment_bohr_magnetons": 0.0, "start_made_by": "relaxation in the learned potential PET-OMat", "start_angstrom": {"symbols": ["Mo", "Mo", "Mo", "Mo", "Mo", "Mo", "Mo", "Mo", "Mo", "Mo", "Mo", "Mo", "Mo", "Mo", "Mo", "Mo", "Mo", "Mo", "Mo", "Mo", "Mo", "Mo", "Mo", "Mo", "Mo", "Mo", "Mo", "Mo", "Mo", "Mo", "Mo", "Mo", "Mo", "Mo", "Mo", "Mo", "Mo", "Mo", "Mo", "Mo", "Mo", "Mo", "Mo", "Mo", "Mo", "Mo", "Mo", "Mo", "Mo", "Mo", "Mo", "Mo", "Mo", "Mo", "W", "Mo", "Mo", "Mo", "Mo", "Mo", "Mo", "Mo", "Mo", "Mo", "Mo", "Mo", "Mo", "Mo", "Mo", "Mo", "Mo", "Mo", "Mo", "Mo", "Mo", "Mo", "Mo", "Mo", "Mo", "Mo", "Mo", "Mo", "Mo", "Mo", "Mo", "Mo", "Mo", "Mo", "Mo", "Mo", "Mo", "Mo", "Mo", "Mo", "Mo", "Mo"], "cell": [[8.912657, 0.0, 0.0], [4.456328, 7.718587, 0.0], [-1.931076, 0.771859, 22.430559]], "positions": [[-0.898633, 1.566245, 17.303852], [1.408587, 2.729982, 18.509903], [3.632544, 4.024832, 19.213971], [-0.81722, 1.438679, 20.161916], [1.404961, 2.733957, 21.08996], [3.636535, 4.016229, 21.994601], [1.111512, 0.669596, 0.467888], [3.340087, 1.952148, 1.375891], [5.565003, 3.24367, 2.301821], [1.115485, 0.660683, 3.248015], [3.33637, 1.957506, 3.957001], [5.638173, 3.112887, 5.162594], [1.249704, 2.980922, 16.080072], [5.711034, 8.120523, 15.358451], [3.47566, 1.69856, 14.433525], [1.252457, 2.975349, 13.502925], [5.705711, 8.128249, 12.606038], [3.478079, 1.694922, 11.696109], [1.251552, 2.979528, 10.769583], [1.25217, 0.405569, 9.859147], [3.47699, 1.699723, 8.961856], [1.253373, 2.976531, 8.03214], [1.24745, 0.414819, 7.107068], [3.479979, 1.695214, 6.385692], [1.329345, 5.424833, 17.304413], [3.637577, 6.588493, 18.508277], [5.859951, 7.88301, 19.213931], [1.411277, 5.298763, 20.16212], [3.632262, 6.593874, 21.088187], [5.863129, 7.872788, 21.994663], [3.339871, 4.529312, 0.467839], [5.571306, 5.80959, 1.373896], [7.79455, 7.105957, 2.302227], [3.343958, 4.520662, 3.248135], [5.566706, 5.815571, 3.953098], [7.865734, 6.971169, 5.162393], [3.477608, 6.84089, 16.078738], [3.48263, 4.261209, 15.358755], [5.703931, 5.55772, 14.433795], [3.480699, 6.834685, 13.50239], [3.477572, 4.269103, 12.606063], [5.706315, 5.55419, 11.695829], [3.479696, 6.838848, 10.769387], [3.48024, 4.264731, 9.859176], [5.705295, 5.559018, 8.961503], [3.481976, 6.835586, 8.032714], [3.475713, 4.274307, 7.107102], [5.707423, 5.554867, 6.384157], [3.557818, 1.565632, 17.303911], [5.866518, 2.729976, 18.509733], [8.089013, 4.024132, 19.218484], [3.639032, 1.43961, 20.160205], [5.859394, 2.73407, 21.089809], [8.092781, 4.014366, 21.994982], [5.56801, 0.669114, 0.465794], [7.802797, 1.952123, 1.375639], [10.021509, 3.24574, 2.303264], [5.571864, 0.661296, 3.247261], [7.796774, 1.957655, 3.956848], [10.094103, 3.112818, 5.1617], [5.705579, 2.98096, 16.080068], [10.166914, 8.120465, 15.358201], [7.93201, 1.69877, 14.43367], [5.708853, 2.975417, 13.502868], [10.16208, 8.128296, 12.606013], [7.93447, 1.695024, 11.696013], [5.707825, 2.979575, 10.769586], [5.708374, 0.405593, 9.859214], [7.933498, 1.699713, 8.961914], [5.709824, 2.976713, 8.032651], [5.703677, 0.414857, 7.107724], [7.934939, 1.694919, 6.385751], [5.785861, 5.424964, 17.304156], [8.09398, 6.588164, 18.509847], [10.317999, 7.883076, 19.213997], [5.866834, 5.298815, 20.162009], [8.088407, 6.594682, 21.089686], [10.322336, 7.872799, 21.994468], [7.795861, 4.529438, 0.467798], [10.027798, 5.805932, 1.375632], [12.248046, 7.10584, 2.302585], [7.799566, 4.520582, 3.247775], [10.022642, 5.813849, 3.956605], [12.32305, 6.971331, 5.16253], [7.933907, 6.840508, 16.080239], [7.939093, 4.261099, 15.358814], [10.16024, 5.557667, 14.433874], [7.937079, 6.83458, 13.502927], [7.93406, 4.269059, 12.606147], [10.162573, 5.554166, 11.696033], [7.935939, 6.838817, 10.769501], [7.936675, 4.264837, 9.859105], [10.161681, 5.558951, 8.96187], [7.93772, 6.835527, 8.032599], [7.931781, 4.274304, 7.106819], [10.164104, 5.555868, 6.385774]]}, "relaxed_by_dft_angstrom": {"symbols": ["Mo", "Mo", "Mo", "Mo", "Mo", "Mo", "Mo", "Mo", "Mo", "Mo", "Mo", "Mo", "Mo", "Mo", "Mo", "Mo", "Mo", "Mo", "Mo", "Mo", "Mo", "Mo", "Mo", "Mo", "Mo", "Mo", "Mo", "Mo", "Mo", "Mo", "Mo", "Mo", "Mo", "Mo", "Mo", "Mo", "Mo", "Mo", "Mo", "Mo", "Mo", "Mo", "Mo", "Mo", "Mo", "Mo", "Mo", "Mo", "Mo", "Mo", "Mo", "Mo", "Mo", "Mo", "W", "Mo", "Mo", "Mo", "Mo", "Mo", "Mo", "Mo", "Mo", "Mo", "Mo", "Mo", "Mo", "Mo", "Mo", "Mo", "Mo", "Mo", "Mo", "Mo", "Mo", "Mo", "Mo", "Mo", "Mo", "Mo", "Mo", "Mo", "Mo", "Mo", "Mo", "Mo", "Mo", "Mo", "Mo", "Mo", "Mo", "Mo", "Mo", "Mo", "Mo", "Mo"], "cell": [[8.912657, 0.0, 0.0], [4.456328, 7.718587, 0.0], [-1.931076, 0.771859, 22.430559]], "positions": [[-0.898893, 1.567749, 17.304306], [1.406376, 2.730905, 18.510623], [3.631762, 4.02456, 19.213143], [-0.817972, 1.439581, 20.16145], [1.405529, 2.733753, 21.090306], [3.636315, 4.017003, 21.995705], [1.111244, 0.670927, 0.467847], [3.340963, 1.951919, 1.375266], [5.565144, 3.245667, 2.30137], [1.114935, 0.660626, 3.250061], [3.339101, 1.955789, 3.955819], [5.637301, 3.113769, 5.161883], [1.252044, 2.978365, 16.079705], [5.711992, 8.11891, 15.359411], [3.476791, 1.697441, 14.432101], [1.25328, 2.975064, 13.50333], [5.706036, 8.127939, 12.605888], [3.478393, 1.694691, 11.696159], [1.251335, 2.979877, 10.768938], [1.25189, 0.405702, 9.85924], [3.47706, 1.699804, 8.962038], [1.253148, 2.976902, 8.031937], [1.247092, 0.414457, 7.105694], [3.479267, 1.695257, 6.385899], [1.328592, 5.425754, 17.304138], [3.636042, 6.589459, 18.510015], [5.859567, 7.883153, 19.21349], [1.410627, 5.299767, 20.161545], [3.632248, 6.593673, 21.087912], [5.862573, 7.873193, 21.995723], [3.339334, 4.529948, 0.467902], [5.57117, 5.81002, 1.375491], [7.793402, 7.105357, 2.301604], [3.343104, 4.52034, 3.249987], [5.567275, 5.814671, 3.953857], [7.865133, 6.973349, 5.161587], [3.479173, 6.838224, 16.07941], [3.484016, 4.259893, 15.359373], [5.704976, 5.55668, 14.4331], [3.481385, 6.834408, 13.503434], [3.4779, 4.268774, 12.605847], [5.706608, 5.553992, 11.69633], [3.479559, 6.839122, 10.768917], [3.48007, 4.265059, 9.859219], [5.705266, 5.558925, 8.961866], [3.481521, 6.835922, 8.031779], [3.475287, 4.274245, 7.105442], [5.707655, 5.554395, 6.384741], [3.557109, 1.567174, 17.302706], [5.865569, 2.730539, 18.510626], [8.087945, 4.024238, 19.219637], [3.638157, 1.440547, 20.161276], [5.858614, 2.733901, 21.090369], [8.092658, 4.014875, 21.996123], [5.567931, 0.670208, 0.470268], [7.80156, 1.951906, 1.375169], [10.021433, 3.246077, 2.303591], [5.571418, 0.660836, 3.243325], [7.795086, 1.955972, 3.955769], [10.093717, 3.11398, 5.160093], [5.706853, 2.978614, 16.080078], [10.168459, 8.119041, 15.359461], [7.933138, 1.697678, 14.433035], [5.709608, 2.975048, 13.503402], [10.162388, 8.127917, 12.605986], [7.934718, 1.694714, 11.696258], [5.707821, 2.979771, 10.768984], [5.708233, 0.405742, 9.858966], [7.933379, 1.699751, 8.961938], [5.709585, 2.976834, 8.031634], [5.703377, 0.414747, 7.105888], [7.935813, 1.694998, 6.385682], [5.786138, 5.425869, 17.303835], [8.092674, 6.588477, 18.510684], [10.316538, 7.883202, 19.214009], [5.866296, 5.299716, 20.161507], [8.088277, 6.595612, 21.090464], [10.322692, 7.873168, 21.995684], [7.795916, 4.529893, 0.468004], [10.027596, 5.807549, 1.374938], [12.249581, 7.105278, 2.302128], [7.799402, 4.52032, 3.24973], [10.023161, 5.815182, 3.955456], [12.32266, 6.972892, 5.161575], [7.935568, 6.838472, 16.080247], [7.940331, 4.259615, 15.360232], [10.161097, 5.556569, 14.433118], [7.937763, 6.834378, 13.503539], [7.934212, 4.268675, 12.606098], [10.162834, 5.553977, 11.696237], [7.935958, 6.839069, 10.768964], [7.936395, 4.265021, 9.859145], [10.161546, 5.559069, 8.96195], [7.937651, 6.835909, 8.031683], [7.931639, 4.274177, 7.105224], [10.164107, 5.555011, 6.385357]]}}, {"cell": "Σ3(111) tilt boundary with one W", "site": "in place of one Mo, 0.0 Å from site 1, with like sites only 2.45 Å apart, 11 neighbours at 2.47–3.07 Å and the next at 3.93", "energy_from_the_grain_eV": 0.09, "k_mesh": [5, 5, 2], "energy_eV": -482301.1104863631, "stress_GPa": [[2.0641, -0.0127, 0.0351], [-0.0127, 2.0403, -0.0993], [0.0351, -0.0993, 0.7847]], "total_site_moment_bohr_magnetons": 0.0, "start_made_by": "relaxation in the learned potential PET-OMat", "start_angstrom": {"symbols": ["Mo", "Mo", "Mo", "Mo", "Mo", "Mo", "Mo", "Mo", "Mo", "Mo", "Mo", "Mo", "Mo", "Mo", "Mo", "Mo", "Mo", "Mo", "Mo", "Mo", "Mo", "Mo", "Mo", "Mo", "Mo", "Mo", "Mo", "Mo", "Mo", "Mo", "Mo", "Mo", "Mo", "Mo", "Mo", "Mo", "Mo", "Mo", "Mo", "Mo", "Mo", "Mo", "Mo", "Mo", "Mo", "Mo", "Mo", "Mo", "Mo", "Mo", "Mo", "Mo", "Mo", "Mo", "Mo", "Mo", "Mo", "Mo", "Mo", "Mo", "Mo", "Mo", "Mo", "Mo", "Mo", "Mo", "Mo", "Mo", "Mo", "Mo", "Mo", "Mo", "Mo", "Mo", "Mo", "Mo", "Mo", "Mo", "Mo", "Mo", "Mo", "Mo", "W", "Mo", "Mo", "Mo", "Mo", "Mo", "Mo", "Mo", "Mo", "Mo", "Mo", "Mo", "Mo", "Mo"], "cell": [[8.912657, 0.0, 0.0], [4.456328, 7.718587, 0.0], [-1.931076, 0.771859, 22.430559]], "positions": [[-0.898377, 1.565147, 17.303634], [1.412014, 2.724865, 18.508844], [3.635669, 4.019298, 19.214756], [-0.813746, 1.433935, 20.161028], [1.407402, 2.728598, 21.087984], [3.640637, 4.008442, 21.992557], [1.116217, 0.663176, 0.467994], [3.347636, 1.942624, 1.371411], [5.570204, 3.237894, 2.298319], [1.120113, 0.655021, 3.245348], [3.341798, 1.949662, 3.954077], [5.637216, 3.113465, 5.15799], [1.247524, 2.983933, 16.080629], [5.708851, 8.123732, 15.359781], [3.473208, 1.702249, 14.43495], [1.249751, 2.979116, 13.504351], [5.702714, 8.132711, 12.607651], [3.474773, 1.69982, 11.697488], [1.248031, 2.984025, 10.771949], [1.248078, 0.41135, 9.860818], [3.472582, 1.705572, 8.96311], [1.249038, 2.981417, 8.034226], [1.242573, 0.421859, 7.106113], [3.475081, 1.703233, 6.386482], [1.33005, 5.424336, 17.304086], [3.640484, 6.584417, 18.50882], [5.863842, 7.878899, 19.214874], [1.414497, 5.293347, 20.159742], [3.636018, 6.588789, 21.087864], [5.868783, 7.867612, 21.993534], [3.345354, 4.522008, 0.463291], [5.576257, 5.804183, 1.371227], [7.799531, 7.097182, 2.302852], [3.355128, 4.509644, 3.237578], [5.570465, 5.809544, 3.953902], [7.864657, 6.973061, 5.159649], [3.475788, 6.843547, 16.080442], [3.480697, 4.264306, 15.359827], [5.701439, 5.56149, 14.435054], [3.478242, 6.838877, 13.504062], [3.474774, 4.273418, 12.608001], [5.703014, 5.559085, 11.697388], [3.476761, 6.844437, 10.771785], [3.476779, 4.270241, 9.861406], [5.701183, 5.56516, 8.962962], [3.478817, 6.84292, 8.034265], [3.47265, 4.279964, 7.111138], [5.702591, 5.560763, 6.386144], [3.558052, 1.565224, 17.303517], [5.868883, 2.724972, 18.508808], [8.092067, 4.019396, 19.214656], [3.642723, 1.433983, 20.160108], [5.864492, 2.728721, 21.088018], [8.096818, 4.008182, 21.99329], [5.572091, 0.664186, 0.464079], [7.803811, 1.943397, 1.371285], [10.025988, 3.237732, 2.299987], [5.576669, 0.655984, 3.243409], [7.799893, 1.949592, 3.95356], [10.093452, 3.120666, 5.1541], [5.703717, 2.983965, 16.0805], [10.165207, 8.123613, 15.359444], [7.929625, 1.702228, 14.434997], [5.706134, 2.979455, 13.504008], [10.159157, 8.13296, 12.60807], [7.93124, 1.699815, 11.697481], [5.704248, 2.98479, 10.771282], [5.704575, 0.411963, 9.861397], [7.929888, 1.705424, 8.963156], [5.70547, 2.983013, 8.034197], [5.699432, 0.424552, 7.112999], [7.930804, 1.702807, 6.386035], [5.786068, 5.424398, 17.303989], [8.096747, 6.584166, 18.508112], [10.32027, 7.878989, 19.214656], [5.87061, 5.293323, 20.16001], [8.092223, 6.588163, 21.085983], [10.325051, 7.867785, 21.993201], [7.799362, 4.522449, 0.463866], [10.032509, 5.802788, 1.366875], [12.254, 7.098178, 2.300996], [7.800879, 4.511262, 3.240523], [10.03216, 5.802161, 3.958133], [12.319011, 6.971261, 5.155732], [7.931841, 6.843609, 16.080127], [7.937087, 4.264253, 15.359796], [10.157951, 5.5614, 14.435345], [7.934147, 6.83888, 13.504086], [7.930974, 4.273301, 12.608078], [10.159337, 5.559069, 11.699595], [7.931705, 6.844518, 10.771985], [7.932332, 4.270222, 9.861518], [10.157549, 5.564951, 8.971795], [7.931443, 6.84328, 8.035206], [7.925634, 4.279502, 7.111727], [10.157107, 5.564291, 6.409803]]}, "relaxed_by_dft_angstrom": {"symbols": ["Mo", "Mo", "Mo", "Mo", "Mo", "Mo", "Mo", "Mo", "Mo", "Mo", "Mo", "Mo", "Mo", "Mo", "Mo", "Mo", "Mo", "Mo", "Mo", "Mo", "Mo", "Mo", "Mo", "Mo", "Mo", "Mo", "Mo", "Mo", "Mo", "Mo", "Mo", "Mo", "Mo", "Mo", "Mo", "Mo", "Mo", "Mo", "Mo", "Mo", "Mo", "Mo", "Mo", "Mo", "Mo", "Mo", "Mo", "Mo", "Mo", "Mo", "Mo", "Mo", "Mo", "Mo", "Mo", "Mo", "Mo", "Mo", "Mo", "Mo", "Mo", "Mo", "Mo", "Mo", "Mo", "Mo", "Mo", "Mo", "Mo", "Mo", "Mo", "Mo", "Mo", "Mo", "Mo", "Mo", "Mo", "Mo", "Mo", "Mo", "Mo", "Mo", "W", "Mo", "Mo", "Mo", "Mo", "Mo", "Mo", "Mo", "Mo", "Mo", "Mo", "Mo", "Mo", "Mo"], "cell": [[8.912657, 0.0, 0.0], [4.456328, 7.718587, 0.0], [-1.931076, 0.771859, 22.430559]], "positions": [[-0.898377, 1.565147, 17.303634], [1.412014, 2.724865, 18.508844], [3.635669, 4.019298, 19.214756], [-0.813746, 1.433935, 20.161028], [1.407402, 2.728598, 21.087984], [3.640637, 4.008442, 21.992557], [1.116217, 0.663176, 0.467994], [3.347636, 1.942624, 1.371411], [5.570204, 3.237894, 2.298319], [1.120113, 0.655021, 3.245348], [3.341798, 1.949662, 3.954077], [5.637216, 3.113465, 5.15799], [1.247524, 2.983933, 16.080629], [5.708851, 8.123732, 15.359781], [3.473208, 1.702249, 14.43495], [1.249751, 2.979116, 13.504351], [5.702714, 8.132711, 12.607651], [3.474773, 1.69982, 11.697488], [1.248031, 2.984025, 10.771949], [1.248078, 0.41135, 9.860818], [3.472582, 1.705572, 8.96311], [1.249038, 2.981417, 8.034226], [1.242573, 0.421859, 7.106113], [3.475081, 1.703233, 6.386482], [1.33005, 5.424336, 17.304086], [3.640484, 6.584417, 18.50882], [5.863842, 7.878899, 19.214874], [1.414497, 5.293347, 20.159742], [3.636018, 6.588789, 21.087864], [5.868783, 7.867612, 21.993534], [3.345354, 4.522008, 0.463291], [5.576257, 5.804183, 1.371227], [7.799531, 7.097182, 2.302852], [3.355128, 4.509644, 3.237578], [5.570465, 5.809544, 3.953902], [7.864657, 6.973061, 5.159649], [3.475788, 6.843547, 16.080442], [3.480697, 4.264306, 15.359827], [5.701439, 5.56149, 14.435054], [3.478242, 6.838877, 13.504062], [3.474774, 4.273418, 12.608001], [5.703014, 5.559085, 11.697388], [3.476761, 6.844437, 10.771785], [3.476779, 4.270241, 9.861406], [5.701183, 5.56516, 8.962962], [3.478817, 6.84292, 8.034265], [3.47265, 4.279964, 7.111138], [5.702591, 5.560763, 6.386144], [3.558052, 1.565224, 17.303517], [5.868883, 2.724972, 18.508808], [8.092067, 4.019396, 19.214656], [3.642723, 1.433983, 20.160108], [5.864492, 2.728721, 21.088018], [8.096818, 4.008182, 21.99329], [5.572091, 0.664186, 0.464079], [7.803811, 1.943397, 1.371285], [10.025988, 3.237732, 2.299987], [5.576669, 0.655984, 3.243409], [7.799893, 1.949592, 3.95356], [10.093452, 3.120666, 5.1541], [5.703717, 2.983965, 16.0805], [10.165207, 8.123613, 15.359444], [7.929625, 1.702228, 14.434997], [5.706134, 2.979455, 13.504008], [10.159157, 8.13296, 12.60807], [7.93124, 1.699815, 11.697481], [5.704248, 2.98479, 10.771282], [5.704575, 0.411963, 9.861397], [7.929888, 1.705424, 8.963156], [5.70547, 2.983013, 8.034197], [5.699432, 0.424552, 7.112999], [7.930804, 1.702807, 6.386035], [5.786068, 5.424398, 17.303989], [8.096747, 6.584166, 18.508112], [10.32027, 7.878989, 19.214656], [5.87061, 5.293323, 20.16001], [8.092223, 6.588163, 21.085983], [10.325051, 7.867785, 21.993201], [7.799362, 4.522449, 0.463866], [10.032509, 5.802788, 1.366875], [12.254, 7.098178, 2.300996], [7.800879, 4.511262, 3.240523], [10.03216, 5.802161, 3.958133], [12.319011, 6.971261, 5.155732], [7.931841, 6.843609, 16.080127], [7.937087, 4.264253, 15.359796], [10.157951, 5.5614, 14.435345], [7.934147, 6.83888, 13.504086], [7.930974, 4.273301, 12.608078], [10.159337, 5.559069, 11.699595], [7.931705, 6.844518, 10.771985], [7.932332, 4.270222, 9.861518], [10.157549, 5.564951, 8.971795], [7.931443, 6.84328, 8.035206], [7.925634, 4.279502, 7.111727], [10.157107, 5.564291, 6.409803]]}}, {"cell": "clean Σ5(310) tilt boundary", "k_mesh": [4, 3, 2], "energy_eV": -536478.7036538422, "stress_GPa": [[3.341, 0.0, -0.0], [0.0, 1.9473, -0.0], [-0.0, -0.0, 0.4191]], "total_site_moment_bohr_magnetons": 0.0, "start_made_by": "relaxation in the learned potential PET-OMat", "start_angstrom": {"symbols": ["Mo", "Mo", "Mo", "Mo", "Mo", "Mo", "Mo", "Mo", "Mo", "Mo", "Mo", "Mo", "Mo", "Mo", "Mo", "Mo", "Mo", "Mo", "Mo", "Mo", "Mo", "Mo", "Mo", "Mo", "Mo", "Mo", "Mo", "Mo", "Mo", "Mo", "Mo", "Mo", "Mo", "Mo", "Mo", "Mo", "Mo", "Mo", "Mo", "Mo", "Mo", "Mo", "Mo", "Mo", "Mo", "Mo", "Mo", "Mo", "Mo", "Mo", "Mo", "Mo", "Mo", "Mo", "Mo", "Mo", "Mo", "Mo", "Mo", "Mo", "Mo", "Mo", "Mo", "Mo", "Mo", "Mo", "Mo", "Mo", "Mo", "Mo", "Mo", "Mo", "Mo", "Mo", "Mo", "Mo", "Mo", "Mo", "Mo", "Mo", "Mo", "Mo", "Mo", "Mo", "Mo", "Mo", "Mo", "Mo", "Mo", "Mo", "Mo", "Mo", "Mo", "Mo", "Mo", "Mo", "Mo", "Mo", "Mo", "Mo", "Mo", "Mo", "Mo", "Mo", "Mo", "Mo", "Mo", "Mo"], "cell": [[9.4533, 0.0, 0.0], [0.0, 9.964653, 0.0], [0.0, 0.0, 18.447028]], "positions": [[1.595761, 3.231498, 14.533209], [3.253524, 1.236072, 15.439747], [3.229547, 4.246029, 16.446156], [1.664673, 2.236497, 17.459469], [0.089123, 0.262707, 18.42249], [3.229547, 3.235501, 0.988775], [1.677974, 1.263132, 1.995184], [1.595761, 4.250032, 2.901722], [3.5426, 2.213315, 4.105708], [1.96705, 0.285889, 13.329222], [2.338338, 3.231498, 12.125236], [0.680576, 1.236072, 11.218698], [3.855652, 4.246029, 10.212289], [2.269427, 2.236497, 9.198976], [0.693877, 0.262707, 8.235955], [3.855652, 3.235501, 7.222642], [2.256126, 1.263132, 6.216233], [2.338338, 4.250032, 5.309695], [3.171311, 8.213825, 14.533209], [4.829074, 6.218399, 15.439747], [4.805097, 9.228356, 16.446156], [3.240223, 7.218823, 17.459469], [1.664673, 5.245033, 18.42249], [4.805097, 8.217828, 0.988775], [3.253524, 6.245458, 1.995184], [3.171311, 9.232358, 2.901722], [5.11815, 7.195641, 4.105708], [3.5426, 5.268216, 13.329222], [3.913888, 8.213825, 12.125236], [2.256126, 6.218399, 11.218698], [5.431202, 9.228356, 10.212289], [3.844977, 7.218823, 9.198976], [2.269427, 5.245033, 8.235955], [5.431202, 8.217828, 7.222642], [3.831676, 6.245458, 6.216233], [3.913888, 9.232358, 5.309695], [4.746861, 3.231498, 14.533209], [6.404624, 1.236072, 15.439747], [6.380647, 4.246029, 16.446156], [4.815773, 2.236497, 17.459469], [3.240223, 0.262707, 18.42249], [6.380647, 3.235501, 0.988775], [4.829074, 1.263132, 1.995184], [4.746861, 4.250032, 2.901722], [6.6937, 2.213315, 4.105708], [5.11815, 0.285889, 13.329222], [5.489438, 3.231498, 12.125236], [3.831676, 1.236072, 11.218698], [7.006752, 4.246029, 10.212289], [5.420527, 2.236497, 9.198976], [3.844977, 0.262707, 8.235955], [7.006752, 3.235501, 7.222642], [5.407226, 1.263132, 6.216233], [5.489438, 4.250032, 5.309695], [6.322411, 8.213825, 14.533209], [7.980174, 6.218399, 15.439747], [7.956197, 9.228356, 16.446156], [6.391323, 7.218823, 17.459469], [4.815773, 5.245033, 18.42249], [7.956197, 8.217828, 0.988775], [6.404624, 6.245458, 1.995184], [6.322411, 9.232358, 2.901722], [8.26925, 7.195641, 4.105708], [6.6937, 5.268216, 13.329222], [7.064988, 8.213825, 12.125236], [5.407226, 6.218399, 11.218698], [8.582302, 9.228356, 10.212289], [6.996077, 7.218823, 9.198976], [5.420527, 5.245033, 8.235955], [8.582302, 8.217828, 7.222642], [6.982776, 6.245458, 6.216233], [7.064988, 9.232358, 5.309695], [7.897961, 3.231498, 14.533209], [0.102424, 1.236072, 15.439747], [0.078447, 4.246029, 16.446156], [7.966873, 2.236497, 17.459469], [6.391323, 0.262707, 18.42249], [0.078447, 3.235501, 0.988775], [7.980174, 1.263132, 1.995184], [7.897961, 4.250032, 2.901722], [0.3915, 2.213315, 4.105708], [8.26925, 0.285889, 13.329222], [8.640538, 3.231498, 12.125236], [6.982776, 1.236072, 11.218698], [0.704552, 4.246029, 10.212289], [8.571627, 2.236497, 9.198976], [6.996077, 0.262707, 8.235955], [0.704552, 3.235501, 7.222642], [8.558326, 1.263132, 6.216233], [8.640538, 4.250032, 5.309695], [0.020211, 8.213825, 14.533209], [1.677974, 6.218399, 15.439747], [1.653997, 9.228356, 16.446156], [0.089123, 7.218823, 17.459469], [7.966873, 5.245033, 18.42249], [1.653997, 8.217828, 0.988775], [0.102424, 6.245458, 1.995184], [0.020211, 9.232358, 2.901722], [1.96705, 7.195641, 4.105708], [0.3915, 5.268216, 13.329222], [0.762788, 8.213825, 12.125236], [8.558326, 6.218399, 11.218698], [2.280102, 9.228356, 10.212289], [0.693877, 7.218823, 9.198976], [8.571627, 5.245033, 8.235955], [2.280102, 8.217828, 7.222642], [0.680576, 6.245458, 6.216233], [0.762788, 9.232358, 5.309695]]}, "relaxed_by_dft_angstrom": {"symbols": ["Mo", "Mo", "Mo", "Mo", "Mo", "Mo", "Mo", "Mo", "Mo", "Mo", "Mo", "Mo", "Mo", "Mo", "Mo", "Mo", "Mo", "Mo", "Mo", "Mo", "Mo", "Mo", "Mo", "Mo", "Mo", "Mo", "Mo", "Mo", "Mo", "Mo", "Mo", "Mo", "Mo", "Mo", "Mo", "Mo", "Mo", "Mo", "Mo", "Mo", "Mo", "Mo", "Mo", "Mo", "Mo", "Mo", "Mo", "Mo", "Mo", "Mo", "Mo", "Mo", "Mo", "Mo", "Mo", "Mo", "Mo", "Mo", "Mo", "Mo", "Mo", "Mo", "Mo", "Mo", "Mo", "Mo", "Mo", "Mo", "Mo", "Mo", "Mo", "Mo", "Mo", "Mo", "Mo", "Mo", "Mo", "Mo", "Mo", "Mo", "Mo", "Mo", "Mo", "Mo", "Mo", "Mo", "Mo", "Mo", "Mo", "Mo", "Mo", "Mo", "Mo", "Mo", "Mo", "Mo", "Mo", "Mo", "Mo", "Mo", "Mo", "Mo", "Mo", "Mo", "Mo", "Mo", "Mo", "Mo"], "cell": [[9.4533, 0.0, 0.0], [0.0, 9.964653, 0.0], [0.0, 0.0, 18.447028]], "positions": [[1.545399, 3.231397, 14.525687], [3.215386, 1.236383, 15.444027], [3.210681, 4.246553, 16.451432], [1.638104, 2.239576, 17.453276], [0.062554, 0.259628, 18.428683], [3.210681, 3.234977, 0.983498], [1.639836, 1.262821, 1.990903], [1.545399, 4.250133, 2.909244], [3.5426, 2.216938, 4.105708], [1.96705, 0.282266, 13.329222], [2.388701, 3.231397, 12.132758], [0.718713, 1.236383, 11.214417], [3.874518, 4.246553, 10.207012], [2.295996, 2.239576, 9.205169], [0.720446, 0.259628, 8.229762], [3.874518, 3.234977, 7.227918], [2.294263, 1.262821, 6.220513], [2.388701, 4.250133, 5.302173], [3.120949, 8.213724, 14.525687], [4.790936, 6.218709, 15.444027], [4.786231, 9.22888, 16.451432], [3.213654, 7.221902, 17.453276], [1.638104, 5.241955, 18.428683], [4.786231, 8.217304, 0.983498], [3.215386, 6.245147, 1.990903], [3.120949, 9.23246, 2.909244], [5.11815, 7.199264, 4.105708], [3.5426, 5.264593, 13.329222], [3.964251, 8.213724, 12.132758], [2.294263, 6.218709, 11.214417], [5.450068, 9.22888, 10.207012], [3.871546, 7.221902, 9.205169], [2.295996, 5.241955, 8.229762], [5.450068, 8.217304, 7.227918], [3.869813, 6.245147, 6.220513], [3.964251, 9.23246, 5.302173], [4.696499, 3.231397, 14.525687], [6.366486, 1.236383, 15.444027], [6.361781, 4.246553, 16.451432], [4.789204, 2.239576, 17.453276], [3.213654, 0.259628, 18.428683], [6.361781, 3.234977, 0.983498], [4.790936, 1.262821, 1.990903], [4.696499, 4.250133, 2.909244], [6.6937, 2.216938, 4.105708], [5.11815, 0.282266, 13.329222], [5.539801, 3.231397, 12.132758], [3.869813, 1.236383, 11.214417], [7.025618, 4.246553, 10.207012], [5.447096, 2.239576, 9.205169], [3.871546, 0.259628, 8.229762], [7.025618, 3.234977, 7.227918], [5.445363, 1.262821, 6.220513], [5.539801, 4.250133, 5.302173], [6.272049, 8.213724, 14.525687], [7.942036, 6.218709, 15.444027], [7.937331, 9.22888, 16.451432], [6.364754, 7.221902, 17.453276], [4.789204, 5.241955, 18.428683], [7.937331, 8.217304, 0.983498], [6.366486, 6.245147, 1.990903], [6.272049, 9.23246, 2.909244], [8.26925, 7.199264, 4.105708], [6.6937, 5.264593, 13.329222], [7.115351, 8.213724, 12.132758], [5.445363, 6.218709, 11.214417], [8.601168, 9.22888, 10.207012], [7.022646, 7.221902, 9.205169], [5.447096, 5.241955, 8.229762], [8.601168, 8.217304, 7.227918], [7.020913, 6.245147, 6.220513], [7.115351, 9.23246, 5.302173], [7.847599, 3.231397, 14.525687], [0.064286, 1.236383, 15.444027], [0.059581, 4.246553, 16.451432], [7.940304, 2.239576, 17.453276], [6.364754, 0.259628, 18.428683], [0.059581, 3.234977, 0.983498], [7.942036, 1.262821, 1.990903], [7.847599, 4.250133, 2.909244], [0.3915, 2.216938, 4.105708], [8.26925, 0.282266, 13.329222], [8.690901, 3.231397, 12.132758], [7.020913, 1.236383, 11.214417], [0.723418, 4.246553, 10.207012], [8.598196, 2.239576, 9.205169], [7.022646, 0.259628, 8.229762], [0.723418, 3.234977, 7.227918], [8.596463, 1.262821, 6.220513], [8.690901, 4.250133, 5.302173], [-0.030151, 8.213724, 14.525687], [1.639836, 6.218709, 15.444027], [1.635131, 9.22888, 16.451432], [0.062554, 7.221902, 17.453276], [7.940304, 5.241955, 18.428683], [1.635131, 8.217304, 0.983498], [0.064286, 6.245147, 1.990903], [-0.030151, 9.23246, 2.909244], [1.96705, 7.199264, 4.105708], [0.3915, 5.264593, 13.329222], [0.813151, 8.213724, 12.132758], [8.596463, 6.218709, 11.214417], [2.298968, 9.22888, 10.207012], [0.720446, 7.221902, 9.205169], [8.598196, 5.241955, 8.229762], [2.298968, 8.217304, 7.227918], [0.718713, 6.245147, 6.220513], [0.813151, 9.23246, 5.302173]]}}, {"cell": "Σ5(310) tilt boundary with one W", "site": "in place of one Mo, 0.0 Å from site 4, 14 neighbours at 2.65–3.30 Å and the next at 4.33", "energy_from_the_grain_eV": 0.018, "k_mesh": [4, 3, 2], "energy_eV": -541908.3908397395, "stress_GPa": [[3.3105, 0.0099, 0.0173], [0.0099, 1.8911, -0.0029], [0.0173, -0.0029, 0.3823]], "total_site_moment_bohr_magnetons": 0.0, "start_made_by": "relaxation in the learned potential PET-OMat", "start_angstrom": {"symbols": ["Mo", "Mo", "Mo", "Mo", "Mo", "Mo", "Mo", "Mo", "Mo", "Mo", "Mo", "Mo", "Mo", "Mo", "Mo", "Mo", "Mo", "Mo", "Mo", "Mo", "W", "Mo", "Mo", "Mo", "Mo", "Mo", "Mo", "Mo", "Mo", "Mo", "Mo", "Mo", "Mo", "Mo", "Mo", "Mo", "Mo", "Mo", "Mo", "Mo", "Mo", "Mo", "Mo", "Mo", "Mo", "Mo", "Mo", "Mo", "Mo", "Mo", "Mo", "Mo", "Mo", "Mo", "Mo", "Mo", "Mo", "Mo", "Mo", "Mo", "Mo", "Mo", "Mo", "Mo", "Mo", "Mo", "Mo", "Mo", "Mo", "Mo", "Mo", "Mo", "Mo", "Mo", "Mo", "Mo", "Mo", "Mo", "Mo", "Mo", "Mo", "Mo", "Mo", "Mo", "Mo", "Mo", "Mo", "Mo", "Mo", "Mo", "Mo", "Mo", "Mo", "Mo", "Mo", "Mo", "Mo", "Mo", "Mo", "Mo", "Mo", "Mo", "Mo", "Mo", "Mo", "Mo", "Mo", "Mo"], "cell": [[9.4533, 0.0, 0.0], [0.0, 9.964653, 0.0], [0.0, 0.0, 18.447028]], "positions": [[1.544703, 3.2357, 14.530894], [3.213262, 1.241303, 15.447669], [3.21178, 4.248854, 16.458761], [1.638097, 2.242446, 17.459629], [0.063335, 0.26168, 18.435045], [3.210901, 3.237578, 0.99058], [1.639887, 1.266528, 1.998444], [1.546487, 4.253885, 2.914706], [3.54441, 2.219827, 4.112187], [1.965799, 0.287091, 13.333649], [2.390519, 3.234401, 12.138956], [0.719636, 1.240073, 11.218716], [3.876728, 4.249161, 10.212923], [2.297936, 2.241817, 9.210927], [0.722628, 0.261531, 8.235065], [3.875844, 3.236675, 7.233332], [2.295803, 1.264491, 6.226634], [2.390014, 4.252074, 5.30824], [3.116104, 8.215567, 14.526741], [4.790653, 6.223108, 15.450776], [4.787342, 9.230707, 16.457317], [3.212391, 7.221943, 17.4606], [1.638525, 5.243432, 18.435826], [4.786943, 8.220446, 0.988101], [3.216484, 6.248515, 1.997536], [3.121369, 9.235643, 2.91462], [5.119739, 7.201763, 4.110453], [3.544895, 5.266688, 13.336072], [3.967228, 8.217517, 12.136174], [2.296315, 6.222836, 11.220797], [5.451991, 9.231495, 10.211648], [3.873331, 7.223772, 9.210084], [2.298208, 5.243851, 8.235734], [5.451492, 8.218962, 7.232594], [3.871333, 6.246736, 6.226082], [3.965792, 9.234451, 5.307296], [4.697535, 3.238272, 14.53069], [6.366844, 1.240674, 15.448756], [6.362782, 4.249044, 16.458582], [4.790244, 2.239601, 17.458691], [3.212578, 0.262757, 18.437634], [6.362364, 3.237561, 0.990467], [4.791606, 1.267003, 1.999065], [4.697094, 4.253669, 2.914582], [6.695829, 2.219569, 4.112069], [5.116896, 0.285274, 13.33812], [5.541517, 3.233911, 12.138716], [3.871106, 1.240059, 11.22013], [7.027775, 4.248981, 10.212448], [5.448798, 2.241701, 9.210901], [3.873511, 0.261653, 8.235244], [7.026994, 3.236737, 7.233242], [5.446744, 1.264508, 6.226431], [5.54107, 4.251975, 5.307944], [6.275553, 8.212728, 14.522204], [7.942447, 6.21968, 15.451359], [7.936772, 9.230589, 16.457713], [6.3666, 7.222522, 17.460374], [4.78993, 5.241549, 18.435379], [7.938957, 8.219774, 0.991184], [6.3673, 6.248496, 1.997106], [6.272065, 9.235315, 2.914285], [8.270838, 7.201624, 4.111454], [6.696568, 5.266458, 13.334872], [7.119092, 8.217063, 12.13172], [5.447327, 6.22203, 11.220039], [8.603576, 9.231463, 10.211045], [7.024488, 7.223436, 9.209294], [5.449006, 5.243812, 8.23553], [8.602589, 8.218901, 7.232544], [7.022313, 6.246578, 6.225936], [7.116818, 9.234504, 5.307173], [7.849631, 3.23584, 14.530422], [0.063584, 1.238594, 15.450152], [0.060765, 4.248953, 16.458885], [7.942068, 2.242504, 17.459634], [6.367635, 0.262517, 18.437173], [0.059984, 3.237804, 0.991058], [7.943132, 1.266559, 1.998231], [7.847839, 4.253917, 2.914694], [0.39335, 2.219746, 4.111863], [8.270152, 0.284096, 13.335865], [8.692563, 3.234228, 12.138485], [7.021774, 1.240022, 11.220179], [0.725854, 4.249115, 10.212678], [8.599899, 2.241687, 9.210858], [7.024616, 0.261727, 8.234937], [0.724732, 3.236665, 7.233346], [8.597936, 1.264328, 6.226407], [8.692247, 4.252091, 5.307882], [-0.030658, 8.216642, 14.531298], [1.638759, 6.219546, 15.451765], [1.636107, 9.230974, 16.457796], [0.062986, 7.224114, 17.460218], [7.941662, 5.243212, 18.435617], [1.634591, 8.21994, 0.991235], [0.065241, 6.248132, 1.998091], [-0.029929, 9.235923, 2.915324], [1.968886, 7.201419, 4.111302], [0.393611, 5.268335, 13.335609], [0.814992, 8.217056, 12.139205], [8.59867, 6.221863, 11.219079], [2.301105, 9.231426, 10.212131], [0.722597, 7.224005, 9.210739], [8.600319, 5.243824, 8.23532], [2.300533, 8.218927, 7.232799], [0.720174, 6.246736, 6.226427], [0.814933, 9.234314, 5.307674]]}, "relaxed_by_dft_angstrom": {"symbols": ["Mo", "Mo", "Mo", "Mo", "Mo", "Mo", "Mo", "Mo", "Mo", "Mo", "Mo", "Mo", "Mo", "Mo", "Mo", "Mo", "Mo", "Mo", "Mo", "Mo", "W", "Mo", "Mo", "Mo", "Mo", "Mo", "Mo", "Mo", "Mo", "Mo", "Mo", "Mo", "Mo", "Mo", "Mo", "Mo", "Mo", "Mo", "Mo", "Mo", "Mo", "Mo", "Mo", "Mo", "Mo", "Mo", "Mo", "Mo", "Mo", "Mo", "Mo", "Mo", "Mo", "Mo", "Mo", "Mo", "Mo", "Mo", "Mo", "Mo", "Mo", "Mo", "Mo", "Mo", "Mo", "Mo", "Mo", "Mo", "Mo", "Mo", "Mo", "Mo", "Mo", "Mo", "Mo", "Mo", "Mo", "Mo", "Mo", "Mo", "Mo", "Mo", "Mo", "Mo", "Mo", "Mo", "Mo", "Mo", "Mo", "Mo", "Mo", "Mo", "Mo", "Mo", "Mo", "Mo", "Mo", "Mo", "Mo", "Mo", "Mo", "Mo", "Mo", "Mo", "Mo", "Mo", "Mo", "Mo"], "cell": [[9.4533, 0.0, 0.0], [0.0, 9.964653, 0.0], [0.0, 0.0, 18.447028]], "positions": [[1.542351, 3.237569, 14.529909], [3.216152, 1.241161, 15.449619], [3.208688, 4.249456, 16.456234], [1.635099, 2.242792, 17.458918], [0.060467, 0.261958, 18.435293], [3.208659, 3.237658, 0.990421], [1.640545, 1.265098, 1.997178], [1.543785, 4.251094, 2.917128], [3.544037, 2.217303, 4.112411], [1.965997, 0.288223, 13.334526], [2.394232, 3.235403, 12.141143], [0.719325, 1.238964, 11.218283], [3.879253, 4.248605, 10.214015], [2.300296, 2.241933, 9.211511], [0.724801, 0.262251, 8.23435], [3.87878, 3.237483, 7.232921], [2.294593, 1.264831, 6.227506], [2.392799, 4.250881, 5.306302], [3.119292, 8.217349, 14.528621], [4.79123, 6.223997, 15.451908], [4.782592, 9.232336, 16.456102], [3.210164, 7.22269, 17.460428], [1.635708, 5.244415, 18.435742], [4.784509, 8.220704, 0.988825], [3.217298, 6.246735, 1.996868], [3.118921, 9.233133, 2.917986], [5.119063, 7.199877, 4.110214], [3.545381, 5.270356, 13.334675], [3.968954, 8.218507, 12.138536], [2.295161, 6.221341, 11.218082], [5.454502, 9.231108, 10.213838], [3.876218, 7.223807, 9.210988], [2.30046, 5.244371, 8.234577], [5.454455, 8.219784, 7.232586], [3.870163, 6.247081, 6.227103], [3.968361, 9.232898, 5.30622], [4.694633, 3.239109, 14.529287], [6.368132, 1.240195, 15.449599], [6.359712, 4.249018, 16.457], [4.786911, 2.240812, 17.457986], [3.21059, 0.263178, 18.436521], [6.359762, 3.237565, 0.990698], [4.792266, 1.265651, 1.9971], [4.694671, 4.251022, 2.917378], [6.695133, 2.217098, 4.11215], [5.115882, 0.285296, 13.337785], [5.545631, 3.234846, 12.141044], [3.870404, 1.239131, 11.219606], [7.03034, 4.24878, 10.21363], [5.45138, 2.241658, 9.211804], [3.87593, 0.262256, 8.234901], [7.029733, 3.237429, 7.232866], [5.445546, 1.264824, 6.227368], [5.543479, 4.250813, 5.306372], [6.273371, 8.213322, 14.522992], [7.943642, 6.220322, 15.45194], [7.933309, 9.230744, 16.455879], [6.36335, 7.224094, 17.459216], [4.787087, 5.243156, 18.435985], [7.936374, 8.220108, 0.991774], [6.368123, 6.24704, 1.995823], [6.269295, 9.233239, 2.917208], [8.270443, 7.199814, 4.111712], [6.696966, 5.268663, 13.333357], [7.121971, 8.218603, 12.134917], [5.446426, 6.221515, 11.218961], [8.606166, 9.231064, 10.212573], [7.027279, 7.223648, 9.209974], [5.451317, 5.244299, 8.235011], [8.605435, 8.219593, 7.232367], [7.021106, 6.246902, 6.226503], [7.119435, 9.233092, 5.305953], [7.847074, 3.237245, 14.529505], [0.065516, 1.239483, 15.450686], [0.057612, 4.249009, 16.456862], [7.93854, 2.242904, 17.458528], [6.363614, 0.262862, 18.436163], [0.057565, 3.237179, 0.991168], [7.944153, 1.26582, 1.996271], [7.844821, 4.252057, 2.917986], [0.392762, 2.218174, 4.112409], [8.269761, 0.28638, 13.33504], [8.695959, 3.23525, 12.140519], [7.021744, 1.238923, 11.218881], [0.728241, 4.248384, 10.213811], [8.602529, 2.241711, 9.211179], [7.027076, 0.262297, 8.234393], [0.727763, 3.237544, 7.232916], [8.596579, 1.26468, 6.227045], [8.694669, 4.250758, 5.30664], [-0.033674, 8.218091, 14.528747], [1.640595, 6.221799, 15.451434], [1.632834, 9.230951, 16.45586], [0.060234, 7.224391, 17.45906], [7.938739, 5.244068, 18.436093], [1.632261, 8.219811, 0.991495], [0.065985, 6.246719, 1.995808], [-0.032113, 9.23422, 2.917574], [1.968068, 7.199394, 4.111441], [0.393817, 5.269629, 13.334709], [0.819011, 8.217871, 12.140821], [8.597822, 6.221321, 11.218244], [2.303353, 9.231017, 10.213015], [0.725159, 7.223892, 9.211121], [8.602421, 5.244278, 8.234774], [2.303303, 8.219554, 7.232508], [0.718948, 6.246994, 6.227255], [0.817509, 9.233087, 5.305941]]}}, {"cell": "Σ5(310) tilt boundary with one W", "site": "in place of one Mo, 0.0 Å from site 3, 13 neighbours at 2.65–3.17 Å and the next at 3.96", "energy_from_the_grain_eV": 0.069, "k_mesh": [4, 3, 2], "energy_eV": -541908.3396754512, "stress_GPa": [[3.3316, 0.0042, 0.0309], [0.0042, 1.9025, 0.0034], [0.0309, 0.0034, 0.3524]], "total_site_moment_bohr_magnetons": 0.0, "start_made_by": "relaxation in the learned potential PET-OMat", "start_angstrom": {"symbols": ["Mo", "Mo", "Mo", "Mo", "Mo", "Mo", "Mo", "Mo", "Mo", "Mo", "Mo", "Mo", "Mo", "Mo", "Mo", "Mo", "Mo", "Mo", "Mo", "Mo", "Mo", "Mo", "Mo", "Mo", "Mo", "Mo", "Mo", "Mo", "Mo", "Mo", "Mo", "Mo", "Mo", "Mo", "Mo", "Mo", "Mo", "Mo", "Mo", "Mo", "Mo", "Mo", "W", "Mo", "Mo", "Mo", "Mo", "Mo", "Mo", "Mo", "Mo", "Mo", "Mo", "Mo", "Mo", "Mo", "Mo", "Mo", "Mo", "Mo", "Mo", "Mo", "Mo", "Mo", "Mo", "Mo", "Mo", "Mo", "Mo", "Mo", "Mo", "Mo", "Mo", "Mo", "Mo", "Mo", "Mo", "Mo", "Mo", "Mo", "Mo", "Mo", "Mo", "Mo", "Mo", "Mo", "Mo", "Mo", "Mo", "Mo", "Mo", "Mo", "Mo", "Mo", "Mo", "Mo", "Mo", "Mo", "Mo", "Mo", "Mo", "Mo", "Mo", "Mo", "Mo", "Mo", "Mo", "Mo"], "cell": [[9.4533, 0.0, 0.0], [0.0, 9.964653, 0.0], [0.0, 0.0, 18.447028]], "positions": [[1.548183, 3.235277, 14.531191], [3.217733, 1.239562, 15.448501], [3.213737, 4.250351, 16.457525], [1.640288, 2.243321, 17.457876], [0.06599, 0.26353, 18.433867], [3.212509, 3.24107, 0.987055], [1.646252, 1.267242, 1.99805], [1.547178, 4.255744, 2.915708], [3.540093, 2.225205, 4.117631], [1.968467, 0.284942, 13.336159], [2.388702, 3.233527, 12.138856], [0.718027, 1.239155, 11.220372], [3.874329, 4.248112, 10.213346], [2.295064, 2.24083, 9.211775], [0.719493, 0.260471, 8.236124], [3.872309, 3.235699, 7.234188], [2.292211, 1.262505, 6.228603], [2.382918, 4.254369, 5.312042], [3.122891, 8.216987, 14.530406], [4.792656, 6.221733, 15.449378], [4.789603, 9.231848, 16.456136], [3.216896, 7.225853, 17.45845], [1.640806, 5.246601, 18.433992], [4.790162, 8.222924, 0.990141], [3.218708, 6.249581, 1.996785], [3.129135, 9.237634, 2.915593], [5.118016, 7.198663, 4.111724], [3.544317, 5.267199, 13.335767], [3.964186, 8.216035, 12.138563], [2.29362, 6.22147, 11.220746], [5.450007, 9.230595, 10.213016], [3.870755, 7.222906, 9.211693], [2.295044, 5.242998, 8.236999], [5.448954, 8.217747, 7.234439], [3.868399, 6.245472, 6.227831], [3.962178, 9.232279, 5.312102], [4.699067, 3.234984, 14.531693], [6.36895, 1.239308, 15.448808], [6.364834, 4.250545, 16.456464], [4.792524, 2.242629, 17.459176], [3.215886, 0.262394, 18.431661], [6.368613, 3.2434, 0.984782], [4.798248, 1.269041, 1.995781], [4.70032, 4.251456, 2.913307], [6.685557, 2.215185, 4.100305], [5.119765, 0.284831, 13.335796], [5.539986, 3.233563, 12.138733], [3.869148, 1.239212, 11.220888], [7.025365, 4.247996, 10.212515], [5.446069, 2.240851, 9.211583], [3.870636, 0.260825, 8.237547], [7.023207, 3.235188, 7.232626], [5.443659, 1.263878, 6.228507], [5.537032, 4.251431, 5.307795], [6.274393, 8.216921, 14.53012], [7.94367, 6.221487, 15.449465], [7.94152, 9.23214, 16.456161], [6.368385, 7.225961, 17.458125], [4.792247, 5.248087, 18.433273], [7.942727, 8.220013, 0.987908], [6.369087, 6.248075, 1.995412], [6.282708, 9.225111, 2.915631], [8.270979, 7.202875, 4.111297], [6.695316, 5.267194, 13.335378], [7.115378, 8.215824, 12.138187], [5.444683, 6.221424, 11.220444], [8.601023, 9.230527, 10.212844], [7.021846, 7.222846, 9.211192], [5.446066, 5.242756, 8.23604], [8.60001, 8.217582, 7.23412], [7.019712, 6.245486, 6.225834], [7.114002, 9.235039, 5.311854], [7.850215, 3.235023, 14.530741], [0.066671, 1.239233, 15.448227], [0.062745, 4.250563, 16.457231], [7.94529, 2.243147, 17.457337], [6.36942, 0.262381, 18.432472], [0.063439, 3.239318, 0.989756], [7.945235, 1.266543, 1.996856], [7.851024, 4.255937, 2.914609], [0.391702, 2.219715, 4.110423], [8.270745, 0.284892, 13.33566], [8.690901, 3.233526, 12.138559], [7.020265, 1.23917, 11.220617], [0.72316, 4.248171, 10.213127], [8.597106, 2.240613, 9.211364], [7.021931, 0.260864, 8.236884], [0.720965, 3.235382, 7.234222], [8.595732, 1.26343, 6.226244], [8.68781, 4.249067, 5.308338], [-0.028011, 8.216902, 14.530397], [1.64182, 6.221584, 15.449833], [1.638235, 9.232462, 16.457538], [0.066332, 7.225398, 17.458433], [7.944286, 5.245945, 18.433422], [1.639372, 8.221514, 0.990031], [0.067458, 6.250052, 1.997121], [-0.024417, 9.236569, 2.913134], [1.967965, 7.198713, 4.112469], [0.393111, 5.267162, 13.335606], [0.813019, 8.215945, 12.138239], [8.595801, 6.22135, 11.22033], [2.298918, 9.230527, 10.213298], [0.719491, 7.222947, 9.211293], [8.596987, 5.242838, 8.235948], [2.297642, 8.21787, 7.234236], [0.716953, 6.245843, 6.226411], [0.812031, 9.232706, 5.307854]]}, "relaxed_by_dft_angstrom": {"symbols": ["Mo", "Mo", "Mo", "Mo", "Mo", "Mo", "Mo", "Mo", "Mo", "Mo", "Mo", "Mo", "Mo", "Mo", "Mo", "Mo", "Mo", "Mo", "Mo", "Mo", "Mo", "Mo", "Mo", "Mo", "Mo", "Mo", "Mo", "Mo", "Mo", "Mo", "Mo", "Mo", "Mo", "Mo", "Mo", "Mo", "Mo", "Mo", "Mo", "Mo", "Mo", "Mo", "W", "Mo", "Mo", "Mo", "Mo", "Mo", "Mo", "Mo", "Mo", "Mo", "Mo", "Mo", "Mo", "Mo", "Mo", "Mo", "Mo", "Mo", "Mo", "Mo", "Mo", "Mo", "Mo", "Mo", "Mo", "Mo", "Mo", "Mo", "Mo", "Mo", "Mo", "Mo", "Mo", "Mo", "Mo", "Mo", "Mo", "Mo", "Mo", "Mo", "Mo", "Mo", "Mo", "Mo", "Mo", "Mo", "Mo", "Mo", "Mo", "Mo", "Mo", "Mo", "Mo", "Mo", "Mo", "Mo", "Mo", "Mo", "Mo", "Mo", "Mo", "Mo", "Mo", "Mo", "Mo", "Mo"], "cell": [[9.4533, 0.0, 0.0], [0.0, 9.964653, 0.0], [0.0, 0.0, 18.447028]], "positions": [[1.545366, 3.236156, 14.529997], [3.219255, 1.239959, 15.44904], [3.211074, 4.24954, 16.455861], [1.637468, 2.242473, 17.457151], [0.062946, 0.262984, 18.434083], [3.210898, 3.238617, 0.988329], [1.646552, 1.265148, 1.996262], [1.545234, 4.252386, 2.918437], [3.5412, 2.221103, 4.116701], [1.968054, 0.286654, 13.335175], [2.391872, 3.235389, 12.140658], [0.717503, 1.239002, 11.219734], [3.876696, 4.248727, 10.214667], [2.297763, 2.241818, 9.212237], [0.722025, 0.262095, 8.236012], [3.875302, 3.237291, 7.234077], [2.291202, 1.263883, 6.229272], [2.386686, 4.255332, 5.31002], [3.119798, 8.217397, 14.528799], [4.794206, 6.221775, 15.450806], [4.786498, 9.230975, 16.453905], [3.214367, 7.225239, 17.45816], [1.638172, 5.245667, 18.434884], [4.787895, 8.221975, 0.990452], [3.219202, 6.247192, 1.996253], [3.127534, 9.236202, 2.91731], [5.117476, 7.195864, 4.113328], [3.543991, 5.26942, 13.334632], [3.967212, 8.218002, 12.140087], [2.292991, 6.221541, 11.220014], [5.452501, 9.231181, 10.214239], [3.873548, 7.22367, 9.212085], [2.297531, 5.24462, 8.236674], [5.452283, 8.21937, 7.234231], [3.868204, 6.246608, 6.228603], [3.966551, 9.232091, 5.310549], [4.696083, 3.235907, 14.529244], [6.37066, 1.239687, 15.449147], [6.362143, 4.249849, 16.45487], [4.789649, 2.242158, 17.457741], [3.213437, 0.263109, 18.432406], [6.364225, 3.240375, 0.9867], [4.79711, 1.265746, 1.992025], [4.699366, 4.248924, 2.915674], [6.681628, 2.213083, 4.099495], [5.119053, 0.286607, 13.335128], [5.543243, 3.235048, 12.14018], [3.868718, 1.239104, 11.219958], [7.02782, 4.248522, 10.21357], [5.448632, 2.241603, 9.21182], [3.873153, 0.262275, 8.236893], [7.026718, 3.236652, 7.232193], [5.442576, 1.264462, 6.229663], [5.540539, 4.250196, 5.30643], [6.271147, 8.21709, 14.528772], [7.945131, 6.221603, 15.450521], [7.938419, 9.230896, 16.454539], [6.366036, 7.225027, 17.457849], [4.789694, 5.247162, 18.434437], [7.939519, 8.219125, 0.989218], [6.370142, 6.24586, 1.994744], [6.276558, 9.225167, 2.916991], [8.270576, 7.201542, 4.111496], [6.695079, 5.268878, 13.334614], [7.11844, 8.217901, 12.140186], [5.444222, 6.221445, 11.219998], [8.603421, 9.231227, 10.214025], [7.024614, 7.223703, 9.211904], [5.448785, 5.244229, 8.235637], [8.602926, 8.219122, 7.233879], [7.019302, 6.246497, 6.226893], [7.118385, 9.235656, 5.309497], [7.847659, 3.235831, 14.529522], [0.068246, 1.239425, 15.449903], [0.059819, 4.249707, 16.456155], [7.942077, 2.242389, 17.456552], [6.365208, 0.262925, 18.432974], [0.060932, 3.238264, 0.990568], [7.944856, 1.264247, 1.99478], [7.848748, 4.251708, 2.917657], [0.391316, 2.217605, 4.110754], [8.270138, 0.287683, 13.335457], [8.694044, 3.235364, 12.140251], [7.01976, 1.238969, 11.219563], [0.725561, 4.24876, 10.21419], [8.599574, 2.241644, 9.211989], [7.024412, 0.261883, 8.236199], [0.724359, 3.236835, 7.233964], [8.594435, 1.265089, 6.227077], [8.69116, 4.248871, 5.306457], [-0.031042, 8.217674, 14.528435], [1.643373, 6.221844, 15.450608], [1.63526, 9.231366, 16.455529], [0.063456, 7.225041, 17.458204], [7.941603, 5.245623, 18.434413], [1.637076, 8.220593, 0.990679], [0.068222, 6.247791, 1.995982], [-0.028056, 9.235131, 2.916774], [1.967588, 7.198502, 4.11198], [0.393017, 5.268273, 13.334435], [0.81578, 8.21755, 12.139783], [8.595327, 6.221349, 11.219689], [2.301236, 9.231056, 10.21437], [0.72222, 7.223802, 9.211823], [8.599453, 5.244146, 8.235635], [2.300978, 8.220036, 7.23382], [0.716344, 6.246748, 6.227813], [0.815434, 9.232294, 5.307098]]}}, {"cell": "Σ5(310) tilt boundary with one W", "site": "in place of one Mo, 0.0 Å from site 1, 14 neighbours at 2.63–3.30 Å and the next at 4.20", "energy_from_the_grain_eV": 0.131, "k_mesh": [4, 3, 2], "energy_eV": -541908.2779328773, "stress_GPa": [[3.3392, -0.0, 0.0588], [-0.0, 1.9144, -0.0], [0.0588, -0.0, 0.3776]], "total_site_moment_bohr_magnetons": 0.0, "start_made_by": "relaxation in the learned potential PET-OMat", "start_angstrom": {"symbols": ["Mo", "Mo", "Mo", "Mo", "Mo", "Mo", "Mo", "Mo", "Mo", "Mo", "Mo", "Mo", "Mo", "Mo", "Mo", "Mo", "Mo", "Mo", "Mo", "Mo", "Mo", "Mo", "Mo", "Mo", "Mo", "Mo", "Mo", "Mo", "Mo", "Mo", "Mo", "Mo", "Mo", "Mo", "Mo", "Mo", "Mo", "Mo", "Mo", "Mo", "Mo", "Mo", "Mo", "Mo", "W", "Mo", "Mo", "Mo", "Mo", "Mo", "Mo", "Mo", "Mo", "Mo", "Mo", "Mo", "Mo", "Mo", "Mo", "Mo", "Mo", "Mo", "Mo", "Mo", "Mo", "Mo", "Mo", "Mo", "Mo", "Mo", "Mo", "Mo", "Mo", "Mo", "Mo", "Mo", "Mo", "Mo", "Mo", "Mo", "Mo", "Mo", "Mo", "Mo", "Mo", "Mo", "Mo", "Mo", "Mo", "Mo", "Mo", "Mo", "Mo", "Mo", "Mo", "Mo", "Mo", "Mo", "Mo", "Mo", "Mo", "Mo", "Mo", "Mo", "Mo", "Mo", "Mo", "Mo"], "cell": [[9.4533, 0.0, 0.0], [0.0, 9.964653, 0.0], [0.0, 0.0, 18.447028]], "positions": [[1.5486, 3.234341, 14.531224], [3.218472, 1.239281, 15.449925], [3.214528, 4.24917, 16.45786], [1.643232, 2.24182, 17.458472], [0.067805, 0.261609, 18.432128], [3.21581, 3.23755, 0.989841], [1.64562, 1.264952, 1.996911], [1.550099, 4.251477, 2.914595], [3.54851, 2.216818, 4.112153], [1.968191, 0.284783, 13.334997], [2.387783, 3.234341, 12.138771], [0.717911, 1.239281, 11.220069], [3.873035, 4.249345, 10.213076], [2.293152, 2.24182, 9.211523], [0.718151, 0.262127, 8.235214], [3.869766, 3.238166, 7.235917], [2.290762, 1.264952, 6.226055], [2.386284, 4.251477, 5.308372], [3.123982, 8.216651, 14.531699], [4.793835, 6.221487, 15.449786], [4.789552, 9.23141, 16.457332], [3.21788, 7.223958, 17.459449], [1.64307, 5.244635, 18.433848], [4.790116, 8.220011, 0.989286], [3.220033, 6.246592, 1.997754], [3.125095, 9.234054, 2.914578], [5.119358, 7.203188, 4.111543], [3.543735, 5.267125, 13.335146], [3.963594, 8.216647, 12.139], [2.293544, 6.221511, 11.220664], [5.44885, 9.231283, 10.213372], [3.869807, 7.224071, 9.211665], [2.293313, 5.244635, 8.236147], [5.448033, 8.219674, 7.234641], [3.8674, 6.248456, 6.227752], [3.959463, 9.232138, 5.310266], [4.699522, 3.234269, 14.531599], [6.369445, 1.239279, 15.449206], [6.365397, 4.249014, 16.458062], [4.793797, 2.241876, 17.45925], [3.218233, 0.262127, 18.434781], [6.367199, 3.237589, 0.990116], [4.799982, 1.265464, 1.997989], [4.705516, 4.250288, 2.914164], [6.694841, 2.214627, 4.111483], [5.11932, 0.284912, 13.335027], [5.539126, 3.234365, 12.139224], [3.868966, 1.239381, 11.220988], [7.024285, 4.249014, 10.211931], [5.444813, 2.242175, 9.212766], [3.868578, 0.261609, 8.237867], [7.022482, 3.237589, 7.23285], [5.436758, 1.263072, 6.234434], [5.531379, 4.257957, 5.313315], [6.274745, 8.216553, 14.531317], [7.944982, 6.221627, 15.448923], [7.940831, 9.231283, 16.456622], [6.368551, 7.224119, 17.458779], [4.793706, 5.244362, 18.43449], [7.941648, 8.219674, 0.988325], [6.369765, 6.250149, 1.99645], [6.278129, 9.237405, 2.915285], [8.270325, 7.203188, 4.111424], [6.694841, 5.267097, 13.334997], [7.114938, 8.216553, 12.138678], [5.4447, 6.221627, 11.221071], [8.60013, 9.23141, 10.212662], [7.021132, 7.224119, 9.211216], [5.444941, 5.244828, 8.237715], [8.599565, 8.220011, 7.23368], [7.019917, 6.250149, 6.226516], [7.111554, 9.237405, 5.307682], [7.850557, 3.234365, 14.530771], [0.067417, 1.239381, 15.449006], [0.063347, 4.249345, 16.456918], [7.94487, 2.242175, 17.457229], [6.368497, 0.261398, 18.432298], [0.066615, 3.238166, 0.987049], [7.952924, 1.263072, 1.988531], [7.858305, 4.257957, 2.909651], [0.387872, 2.216818, 4.110814], [8.270363, 0.284912, 13.334968], [8.690161, 3.234269, 12.138396], [7.020237, 1.239279, 11.220787], [0.721854, 4.24917, 10.212134], [8.595887, 2.241876, 9.210745], [7.021187, 0.261398, 8.237697], [0.720571, 3.23755, 7.233125], [8.5897, 1.265464, 6.224977], [8.684167, 4.250288, 5.308803], [-0.027211, 8.216647, 14.530994], [1.642838, 6.221511, 15.44933], [1.638767, 9.231436, 16.457277], [0.066576, 7.224071, 17.45833], [7.944742, 5.244828, 18.432279], [1.639865, 8.219721, 0.989062], [0.068982, 6.248456, 1.995214], [-0.023079, 9.232138, 2.912701], [1.968191, 7.200724, 4.111483], [0.392647, 5.267125, 13.334849], [0.812401, 8.216651, 12.138296], [8.595847, 6.221487, 11.220208], [2.297614, 9.231436, 10.212717], [0.718503, 7.223958, 9.210546], [8.595978, 5.244362, 8.235505], [2.296517, 8.219721, 7.233904], [0.71635, 6.246592, 6.225212], [0.811288, 9.234054, 5.308389]]}, "relaxed_by_dft_angstrom": {"symbols": ["Mo", "Mo", "Mo", "Mo", "Mo", "Mo", "Mo", "Mo", "Mo", "Mo", "Mo", "Mo", "Mo", "Mo", "Mo", "Mo", "Mo", "Mo", "Mo", "Mo", "Mo", "Mo", "Mo", "Mo", "Mo", "Mo", "Mo", "Mo", "Mo", "Mo", "Mo", "Mo", "Mo", "Mo", "Mo", "Mo", "Mo", "Mo", "Mo", "Mo", "Mo", "Mo", "Mo", "Mo", "W", "Mo", "Mo", "Mo", "Mo", "Mo", "Mo", "Mo", "Mo", "Mo", "Mo", "Mo", "Mo", "Mo", "Mo", "Mo", "Mo", "Mo", "Mo", "Mo", "Mo", "Mo", "Mo", "Mo", "Mo", "Mo", "Mo", "Mo", "Mo", "Mo", "Mo", "Mo", "Mo", "Mo", "Mo", "Mo", "Mo", "Mo", "Mo", "Mo", "Mo", "Mo", "Mo", "Mo", "Mo", "Mo", "Mo", "Mo", "Mo", "Mo", "Mo", "Mo", "Mo", "Mo", "Mo", "Mo", "Mo", "Mo", "Mo", "Mo", "Mo", "Mo", "Mo", "Mo"], "cell": [[9.4533, 0.0, 0.0], [0.0, 9.964653, 0.0], [0.0, 0.0, 18.447028]], "positions": [[1.546474, 3.235661, 14.529682], [3.2201, 1.239415, 15.450428], [3.212478, 4.248813, 16.4565], [1.641115, 2.24171, 17.457584], [0.066336, 0.261932, 18.43162], [3.213989, 3.237992, 0.990221], [1.647019, 1.264187, 1.99571], [1.54799, 4.249649, 2.916962], [3.55119, 2.215091, 4.111707], [1.968191, 0.286013, 13.334997], [2.389909, 3.235661, 12.140312], [0.716282, 1.239415, 11.219566], [3.87491, 4.248965, 10.214332], [2.295267, 2.24171, 9.21241], [0.72038, 0.262249, 8.235183], [3.87181, 3.237635, 7.23533], [2.289363, 1.264187, 6.227256], [2.388393, 4.249649, 5.306004], [3.121742, 8.217282, 14.529929], [4.795612, 6.221085, 15.451109], [4.7875, 9.231176, 16.455863], [3.215971, 7.22365, 17.459061], [1.640798, 5.244836, 18.434983], [4.788227, 8.220493, 0.990014], [3.222324, 6.245829, 1.997418], [3.122468, 9.23293, 2.916931], [5.119133, 7.202178, 4.110416], [3.543794, 5.269339, 13.335427], [3.966209, 8.217491, 12.140768], [2.291902, 6.221595, 11.219872], [5.451018, 9.231008, 10.214746], [3.872018, 7.223627, 9.2126], [2.295584, 5.244836, 8.235011], [5.450306, 8.220248, 7.233872], [3.865085, 6.248355, 6.229055], [3.96138, 9.230453, 5.309245], [4.697725, 3.235778, 14.529963], [6.37083, 1.23929, 15.450219], [6.363448, 4.248578, 16.457038], [4.79162, 2.241569, 17.458666], [3.216003, 0.262249, 18.434811], [6.365715, 3.236838, 0.990827], [4.800611, 1.265282, 1.996837], [4.705857, 4.246699, 2.916314], [6.694841, 2.220678, 4.111483], [5.119415, 0.286575, 13.335088], [5.541088, 3.23565, 12.140063], [3.867404, 1.23952, 11.220705], [7.026234, 4.248578, 10.212956], [5.446668, 2.241735, 9.212555], [3.870047, 0.261932, 8.238374], [7.023967, 3.236838, 7.232139], [5.436998, 1.262873, 6.231317], [5.531812, 4.257189, 5.312648], [6.272236, 8.217359, 14.529681], [7.946518, 6.221642, 15.449543], [7.938665, 9.231008, 16.455249], [6.366529, 7.223946, 17.458461], [4.791327, 5.244922, 18.435501], [7.939376, 8.220248, 0.989095], [6.371093, 6.24971, 1.995616], [6.275674, 9.237841, 2.916942], [8.27055, 7.202178, 4.11255], [6.694841, 5.268905, 13.334997], [7.117447, 8.217359, 12.140314], [5.443164, 6.221642, 11.220451], [8.602182, 9.231176, 10.214131], [7.023154, 7.223946, 9.211534], [5.446933, 5.245633, 8.237496], [8.601456, 8.220493, 7.232953], [7.01859, 6.24971, 6.22735], [7.114009, 9.237841, 5.306024], [7.848595, 3.23565, 14.529931], [0.068979, 1.23952, 15.449289], [0.061473, 4.248965, 16.455663], [7.943014, 2.241735, 17.457439], [6.366611, 0.261713, 18.43243], [0.064573, 3.237635, 0.987636], [7.952684, 1.262873, 1.99165], [7.85787, 4.257189, 2.910319], [0.385193, 2.215091, 4.111259], [8.270267, 0.286575, 13.334907], [8.691958, 3.235778, 12.140031], [7.018852, 1.23929, 11.219775], [0.723904, 4.248813, 10.213494], [8.598063, 2.241569, 9.211328], [7.023071, 0.261713, 8.237564], [0.722394, 3.237992, 7.232746], [8.589072, 1.265282, 6.226129], [8.683825, 4.246699, 5.306653], [-0.029826, 8.217491, 14.529226], [1.644481, 6.221595, 15.450123], [1.636701, 9.231307, 16.455716], [0.064365, 7.223627, 17.457395], [7.94275, 5.245633, 18.432498], [1.637685, 8.220207, 0.989411], [0.071297, 6.248355, 1.993911], [-0.024997, 9.230453, 2.913722], [1.968191, 7.199736, 4.111483], [0.392588, 5.269339, 13.334568], [0.81464, 8.217282, 12.140065], [8.594071, 6.221085, 11.218885], [2.299682, 9.231307, 10.214279], [0.720412, 7.22365, 9.210933], [8.598356, 5.244922, 8.234493], [2.298697, 8.220207, 7.233555], [0.714059, 6.245829, 6.225549], [0.813915, 9.23293, 5.306035]]}}, {"cell": "clean Σ5(210) tilt boundary", "k_mesh": [4, 5, 2], "energy_eV": -417259.3642981963, "stress_GPa": [[2.1112, -0.0, -0.0], [-0.0, 2.8849, 0.6803], [-0.0, 0.6803, 0.0646]], "total_site_moment_bohr_magnetons": 0.0, "start_made_by": "relaxation in the learned potential PET-OMat", "start_angstrom": {"symbols": ["Mo", "Mo", "Mo", "Mo", "Mo", "Mo", "Mo", "Mo", "Mo", "Mo", "Mo", "Mo", "Mo", "Mo", "Mo", "Mo", "Mo", "Mo", "Mo", "Mo", "Mo", "Mo", "Mo", "Mo", "Mo", "Mo", "Mo", "Mo", "Mo", "Mo", "Mo", "Mo", "Mo", "Mo", "Mo", "Mo", "Mo", "Mo", "Mo", "Mo", "Mo", "Mo", "Mo", "Mo", "Mo", "Mo", "Mo", "Mo", "Mo", "Mo", "Mo", "Mo", "Mo", "Mo", "Mo", "Mo", "Mo", "Mo", "Mo", "Mo", "Mo", "Mo", "Mo", "Mo", "Mo", "Mo", "Mo", "Mo", "Mo", "Mo", "Mo", "Mo", "Mo", "Mo", "Mo", "Mo", "Mo", "Mo", "Mo", "Mo", "Mo", "Mo", "Mo", "Mo"], "cell": [[9.4533, 0.0, 0.0], [0.0, 7.046074, -0.0], [0.0, -3.053299, 20.233088]], "positions": [[2.997783, 3.640136, 15.778866], [1.420515, 1.489416, 16.31053], [2.972782, -0.55738, 17.06934], [1.408091, 4.330616, 17.81642], [2.986838, 2.212335, 18.487894], [1.411616, 0.116367, 19.184777], [2.984653, -1.9943, 19.892651], [1.409103, 5.977842, 0.371061], [2.987166, 3.867176, 1.078935], [1.411288, 1.771207, 1.775817], [2.983641, -0.347074, 2.447291], [1.397232, 4.540922, 3.194372], [2.996065, 2.494126, 3.953182], [1.422233, 0.343406, 4.484846], [1.345103, -1.209489, 15.034734], [1.476311, 3.193314, 13.77445], [9.368434, 0.974636, 13.608447], [1.586668, -1.137845, 12.573951], [9.403434, 3.758377, 11.776877], [1.529087, 1.619054, 11.233586], [9.423526, -0.430827, 10.546249], [1.545776, 4.414369, 9.717463], [9.406837, 2.364488, 9.030125], [1.525684, 0.225165, 8.486834], [0.011118, 5.121387, 7.689761], [1.490684, 3.008906, 6.655264], [9.354061, 0.790228, 6.489261], [2.920653, 5.193031, 5.228978], [6.148883, 3.640136, 15.778866], [4.571615, 1.489416, 16.31053], [6.123882, -0.55738, 17.06934], [4.559191, 4.330616, 17.81642], [6.137938, 2.212335, 18.487894], [4.562716, 0.116367, 19.184777], [6.135753, -1.9943, 19.892651], [4.560203, 5.977842, 0.371061], [6.138266, 3.867176, 1.078935], [4.562388, 1.771207, 1.775817], [6.134741, -0.347074, 2.447291], [4.548332, 4.540922, 3.194372], [6.147165, 2.494126, 3.953182], [4.573333, 0.343406, 4.484846], [4.496203, -1.209489, 15.034734], [4.627411, 3.193314, 13.77445], [3.066234, 0.974636, 13.608447], [4.737768, -1.137845, 12.573951], [3.101234, 3.758377, 11.776877], [4.680187, 1.619054, 11.233586], [3.121326, -0.430827, 10.546249], [4.696876, 4.414369, 9.717463], [3.104637, 2.364488, 9.030125], [4.676784, 0.225165, 8.486834], [3.162218, 5.121387, 7.689761], [4.641784, 3.008906, 6.655264], [3.051861, 0.790228, 6.489261], [6.071753, 5.193031, 5.228978], [9.299983, 3.640136, 15.778866], [7.722715, 1.489416, 16.31053], [9.274982, -0.55738, 17.06934], [7.710291, 4.330616, 17.81642], [9.289038, 2.212335, 18.487894], [7.713816, 0.116367, 19.184777], [9.286853, -1.9943, 19.892651], [7.711303, 5.977842, 0.371061], [9.289366, 3.867176, 1.078935], [7.713488, 1.771207, 1.775817], [9.285841, -0.347074, 2.447291], [7.699432, 4.540922, 3.194372], [9.298265, 2.494126, 3.953182], [7.724433, 0.343406, 4.484846], [7.647303, -1.209489, 15.034734], [7.778511, 3.193314, 13.77445], [6.217334, 0.974636, 13.608447], [7.888868, -1.137845, 12.573951], [6.252334, 3.758377, 11.776877], [7.831287, 1.619054, 11.233586], [6.272426, -0.430827, 10.546249], [7.847976, 4.414369, 9.717463], [6.255737, 2.364488, 9.030125], [7.827884, 0.225165, 8.486834], [6.313318, 5.121387, 7.689761], [7.792884, 3.008906, 6.655264], [6.202961, 0.790228, 6.489261], [9.222853, 5.193031, 5.228978]]}, "relaxed_by_dft_angstrom": {"symbols": ["Mo", "Mo", "Mo", "Mo", "Mo", "Mo", "Mo", "Mo", "Mo", "Mo", "Mo", "Mo", "Mo", "Mo", "Mo", "Mo", "Mo", "Mo", "Mo", "Mo", "Mo", "Mo", "Mo", "Mo", "Mo", "Mo", "Mo", "Mo", "Mo", "Mo", "Mo", "Mo", "Mo", "Mo", "Mo", "Mo", "Mo", "Mo", "Mo", "Mo", "Mo", "Mo", "Mo", "Mo", "Mo", "Mo", "Mo", "Mo", "Mo", "Mo", "Mo", "Mo", "Mo", "Mo", "Mo", "Mo", "Mo", "Mo", "Mo", "Mo", "Mo", "Mo", "Mo", "Mo", "Mo", "Mo", "Mo", "Mo", "Mo", "Mo", "Mo", "Mo", "Mo", "Mo", "Mo", "Mo", "Mo", "Mo", "Mo", "Mo", "Mo", "Mo", "Mo", "Mo"], "cell": [[9.4533, 0.0, 0.0], [0.0, 7.046074, 0.0], [0.0, -3.053299, 20.233088]], "positions": [[2.954539, 3.603822, 15.80185], [1.395892, 1.450351, 16.31299], [2.915157, -0.58458, 17.067866], [1.364966, 4.325785, 17.814678], [2.950247, 2.198098, 18.488725], [1.375812, 0.106427, 19.184645], [2.944017, -1.994581, 19.902513], [1.368467, 5.978123, 0.361198], [2.951362, 3.877115, 1.079066], [1.374697, 1.785444, 1.774987], [2.940516, -0.342243, 2.449033], [1.339607, 4.568123, 3.195846], [2.971442, 2.533191, 3.950722], [1.378989, 0.37972, 4.461862], [1.226199, -1.214053, 15.004457], [1.498674, 3.257589, 13.785637], [9.393061, 1.011698, 13.588055], [1.709827, -1.13447, 12.574357], [9.481789, 3.753177, 11.771745], [1.596245, 1.622353, 11.228971], [9.508416, -0.436899, 10.548384], [1.630666, 4.420441, 9.715327], [9.473995, 2.361189, 9.034741], [1.604039, 0.230365, 8.491966], [0.134277, 5.118012, 7.689355], [1.515311, 2.971844, 6.675657], [9.376424, 0.725953, 6.478075], [2.801749, 5.197595, 5.259254], [6.105639, 3.603822, 15.80185], [4.546992, 1.450351, 16.31299], [6.066257, -0.58458, 17.067866], [4.516066, 4.325785, 17.814678], [6.101347, 2.198098, 18.488725], [4.526912, 0.106427, 19.184645], [6.095117, -1.994581, 19.902513], [4.519567, 5.978123, 0.361198], [6.102462, 3.877115, 1.079066], [4.525797, 1.785444, 1.774987], [6.091616, -0.342243, 2.449033], [4.490707, 4.568123, 3.195846], [6.122542, 2.533191, 3.950722], [4.530089, 0.37972, 4.461862], [4.377299, -1.214053, 15.004457], [4.649774, 3.257589, 13.785637], [3.090861, 1.011698, 13.588055], [4.860927, -1.13447, 12.574357], [3.179589, 3.753177, 11.771745], [4.747345, 1.622353, 11.228971], [3.206216, -0.436899, 10.548384], [4.781766, 4.420441, 9.715327], [3.171795, 2.361189, 9.034741], [4.755139, 0.230365, 8.491966], [3.285377, 5.118012, 7.689355], [4.666411, 2.971844, 6.675657], [3.074224, 0.725953, 6.478075], [5.952849, 5.197595, 5.259254], [9.256739, 3.603822, 15.80185], [7.698092, 1.450351, 16.31299], [9.217357, -0.58458, 17.067866], [7.667166, 4.325785, 17.814678], [9.252447, 2.198098, 18.488725], [7.678012, 0.106427, 19.184645], [9.246217, -1.994581, 19.902513], [7.670667, 5.978123, 0.361198], [9.253562, 3.877115, 1.079066], [7.676897, 1.785444, 1.774987], [9.242716, -0.342243, 2.449033], [7.641807, 4.568123, 3.195846], [9.273642, 2.533191, 3.950722], [7.681189, 0.37972, 4.461862], [7.528399, -1.214053, 15.004457], [7.800874, 3.257589, 13.785637], [6.241961, 1.011698, 13.588055], [8.012027, -1.13447, 12.574357], [6.330689, 3.753177, 11.771745], [7.898445, 1.622353, 11.228971], [6.357316, -0.436899, 10.548384], [7.932866, 4.420441, 9.715327], [6.322895, 2.361189, 9.034741], [7.906239, 0.230365, 8.491966], [6.436477, 5.118012, 7.689355], [7.817511, 2.971844, 6.675657], [6.225324, 0.725953, 6.478075], [9.103949, 5.197595, 5.259254]]}}, {"cell": "Σ5(210) tilt boundary with one W", "site": "in place of one Mo, 0.1 Å from site 7, 14 neighbours at 2.68–3.20 Å and the next at 4.30", "energy_from_the_grain_eV": -0.041, "k_mesh": [4, 5, 2], "energy_eV": -422689.10913028015, "stress_GPa": [[2.0754, 0.0422, -0.0184], [0.0422, 2.6038, 0.135], [-0.0184, 0.135, -0.2579]], "total_site_moment_bohr_magnetons": 0.0, "start_made_by": "relaxation in the learned potential PET-OMat", "start_angstrom": {"symbols": ["Mo", "Mo", "Mo", "Mo", "Mo", "Mo", "Mo", "Mo", "Mo", "Mo", "Mo", "Mo", "W", "Mo", "Mo", "Mo", "Mo", "Mo", "Mo", "Mo", "Mo", "Mo", "Mo", "Mo", "Mo", "Mo", "Mo", "Mo", "Mo", "Mo", "Mo", "Mo", "Mo", "Mo", "Mo", "Mo", "Mo", "Mo", "Mo", "Mo", "Mo", "Mo", "Mo", "Mo", "Mo", "Mo", "Mo", "Mo", "Mo", "Mo", "Mo", "Mo", "Mo", "Mo", "Mo", "Mo", "Mo", "Mo", "Mo", "Mo", "Mo", "Mo", "Mo", "Mo", "Mo", "Mo", "Mo", "Mo", "Mo", "Mo", "Mo", "Mo", "Mo", "Mo", "Mo", "Mo", "Mo", "Mo", "Mo", "Mo", "Mo", "Mo", "Mo", "Mo"], "cell": [[9.4533, 0.0, 0.0], [0.0, 7.046074, 0.0], [0.0, -3.053299, 20.233088]], "positions": [[2.964578, 3.581894, 15.822881], [1.406767, 1.427096, 16.320093], [2.930171, -0.615194, 17.087743], [1.380281, 4.295049, 17.829839], [2.965275, 2.162253, 18.501959], [1.392249, 0.071871, 19.197958], [2.959598, -2.036114, 19.914208], [1.385297, 5.9368, 0.374839], [2.965959, 3.836751, 1.09692], [1.389148, 1.738532, 1.785499], [2.958255, -0.384378, 2.470356], [1.359951, 4.528206, 3.218115], [2.98454, 2.478584, 3.94742], [1.390784, 0.320592, 4.492785], [1.247952, -1.215006, 15.016725], [1.497808, 3.286267, 13.799605], [9.388942, 1.039317, 13.592094], [1.679667, -1.094785, 12.585416], [9.465401, 3.794991, 11.789282], [1.579145, 1.66833, 11.239934], [9.486467, -0.388202, 10.560779], [1.608353, 4.467202, 9.73706], [9.457022, 2.414985, 9.039268], [1.582588, 0.292492, 8.506978], [0.102889, 5.175003, 7.726792], [1.477887, 3.037284, 6.26909], [9.367042, 0.768705, 6.492801], [2.848511, 5.17841, 5.306939], [6.115388, 3.581517, 15.822277], [4.557959, 1.42713, 16.319933], [6.080927, -0.615042, 17.08872], [4.530403, 4.295016, 17.83002], [6.115629, 2.163917, 18.500211], [4.541618, 0.07189, 19.197457], [6.11131, -2.032725, 19.916317], [4.535423, 5.936778, 0.374505], [6.11726, 3.838839, 1.087968], [4.542851, 1.738652, 1.784431], [6.110381, -0.383031, 2.459534], [4.519698, 4.528369, 3.216413], [6.136292, 2.486412, 3.943953], [4.543981, 0.32237, 4.49153], [4.400256, -1.21483, 15.017594], [4.64843, 3.287089, 13.799772], [3.086438, 1.040744, 13.582135], [4.828288, -1.094431, 12.586695], [3.163093, 3.794159, 11.786919], [4.728556, 1.66866, 11.241521], [3.183917, -0.382353, 10.564868], [4.75794, 4.467247, 9.74045], [3.151487, 2.422516, 9.021712], [4.738974, 0.294439, 8.507974], [3.252838, 5.177716, 7.750873], [4.650165, 3.038784, 6.269588], [3.069945, 0.765839, 6.489359], [6.016422, 5.187365, 5.276314], [9.267088, 3.581885, 15.822096], [7.70911, 1.426682, 16.318299], [9.233008, -0.615094, 17.088389], [7.682078, 4.294438, 17.829024], [9.268375, 2.164039, 18.500003], [7.693771, 0.073611, 19.193653], [9.261554, -2.032927, 19.916776], [7.6872, 5.937133, 0.372454], [9.269141, 3.838732, 1.087639], [7.69271, 1.74257, 1.781251], [9.260235, -0.384321, 2.460657], [7.667427, 4.528455, 3.204055], [9.286683, 2.485196, 3.94224], [7.694322, 0.341654, 4.483975], [7.550358, -1.216613, 15.018456], [7.799887, 3.285201, 13.799719], [6.237431, 1.03988, 13.590512], [7.981792, -1.092378, 12.590235], [6.315938, 3.795537, 11.789063], [7.880865, 1.665931, 11.243291], [6.335181, -0.387793, 10.56199], [7.911106, 4.467281, 9.73745], [6.299758, 2.415298, 9.03848], [7.887548, 0.278096, 8.508243], [6.394369, 5.173666, 7.731677], [7.798383, 3.034235, 6.783767], [6.22351, 0.768618, 6.492439], [9.13365, 5.185536, 5.280004]]}, "relaxed_by_dft_angstrom": {"symbols": ["Mo", "Mo", "Mo", "Mo", "Mo", "Mo", "Mo", "Mo", "Mo", "Mo", "Mo", "Mo", "W", "Mo", "Mo", "Mo", "Mo", "Mo", "Mo", "Mo", "Mo", "Mo", "Mo", "Mo", "Mo", "Mo", "Mo", "Mo", "Mo", "Mo", "Mo", "Mo", "Mo", "Mo", "Mo", "Mo", "Mo", "Mo", "Mo", "Mo", "Mo", "Mo", "Mo", "Mo", "Mo", "Mo", "Mo", "Mo", "Mo", "Mo", "Mo", "Mo", "Mo", "Mo", "Mo", "Mo", "Mo", "Mo", "Mo", "Mo", "Mo", "Mo", "Mo", "Mo", "Mo", "Mo", "Mo", "Mo", "Mo", "Mo", "Mo", "Mo", "Mo", "Mo", "Mo", "Mo", "Mo", "Mo", "Mo", "Mo", "Mo", "Mo", "Mo", "Mo"], "cell": [[9.4533, 0.0, 0.0], [0.0, 7.046074, 0.0], [0.0, -3.053299, 20.233088]], "positions": [[2.963251, 3.559971, 15.833108], [1.399924, 1.407402, 16.316249], [2.906434, -0.632415, 17.088246], [1.362458, 4.278419, 17.836995], [2.94468, 2.14128, 18.506401], [1.370728, 0.053423, 19.199037], [2.934474, -2.058086, 19.912394], [1.362777, 5.915705, 0.380895], [2.937341, 3.809358, 1.098021], [1.362312, 1.713621, 1.7885], [2.934332, -0.404844, 2.472516], [1.348767, 4.497719, 3.221751], [2.955063, 2.43072, 3.944661], [1.368837, 0.276672, 4.503202], [1.214705, -1.230197, 15.008668], [1.526112, 3.298363, 13.806496], [9.40851, 1.056651, 13.570293], [1.70476, -1.060374, 12.580269], [9.499456, 3.838346, 11.796706], [1.614596, 1.7123, 11.240175], [9.521614, -0.35554, 10.557022], [1.653197, 4.504847, 9.729669], [9.484816, 2.454674, 9.038745], [1.616012, 0.340165, 8.515226], [0.168865, 5.213533, 7.708117], [1.453684, 3.045153, 6.234659], [9.358688, 0.787952, 6.50453], [2.832974, 5.165625, 5.290883], [6.112563, 3.560971, 15.830207], [4.552883, 1.406636, 16.316264], [6.0561, -0.633843, 17.090458], [4.513785, 4.277458, 17.83687], [6.096397, 2.142834, 18.502821], [4.521963, 0.051981, 19.196465], [6.088358, -2.054464, 19.914044], [4.512687, 5.915277, 0.378666], [6.090289, 3.813051, 1.090982], [4.513017, 1.709805, 1.785689], [6.088159, -0.404725, 2.460804], [4.499067, 4.494854, 3.216152], [6.097275, 2.441227, 3.937399], [4.524409, 0.272803, 4.501831], [4.364914, -1.231962, 15.014604], [4.675782, 3.288104, 13.805668], [3.103176, 1.056044, 13.558463], [4.85921, -1.060981, 12.589653], [3.19244, 3.842354, 11.797723], [4.764846, 1.705585, 11.24076], [3.222149, -0.349359, 10.562543], [4.807825, 4.502636, 9.745288], [3.183763, 2.467511, 9.036853], [4.769614, 0.337227, 8.509813], [3.318321, 5.212701, 7.723775], [4.637047, 3.060396, 6.219272], [3.068526, 0.790611, 6.491383], [5.998533, 5.174102, 5.259873], [9.265134, 3.561349, 15.831597], [7.703398, 1.406164, 16.310682], [9.208856, -0.634317, 17.091948], [7.664119, 4.276218, 17.834295], [9.248369, 2.143316, 18.502526], [7.674377, 0.0549, 19.190012], [9.235313, -2.055901, 19.917245], [7.665481, 5.915145, 0.379855], [9.241145, 3.81362, 1.090135], [7.666256, 1.721184, 1.78481], [9.236881, -0.405632, 2.467879], [7.648787, 4.499714, 3.220288], [9.261656, 2.439727, 3.942868], [7.669908, 0.302946, 4.496515], [7.519792, -1.233367, 15.011039], [7.830851, 3.291883, 13.804258], [6.252432, 1.052253, 13.582884], [8.014982, -1.060094, 12.59041], [6.346908, 3.837551, 11.799403], [7.918473, 1.70208, 11.241972], [6.373352, -0.352824, 10.568409], [7.959057, 4.497805, 9.741113], [6.334223, 2.46057, 9.046113], [7.915073, 0.304592, 8.518794], [6.445278, 5.216718, 7.735919], [7.798935, 3.072416, 6.781088], [6.224865, 0.828337, 6.502159], [9.114507, 5.168891, 5.276283]]}}, {"cell": "Σ5(210) tilt boundary with one W", "site": "in place of one Mo, 0.0 Å from site 11, 14 neighbours at 2.65–3.24 Å and the next at 4.18", "energy_from_the_grain_eV": 0.021, "k_mesh": [4, 5, 2], "energy_eV": -422689.0486520313, "stress_GPa": [[2.1012, 0.01, -0.0127], [0.01, 2.8197, 0.5892], [-0.0127, 0.5892, 0.0696]], "total_site_moment_bohr_magnetons": 0.0, "start_made_by": "relaxation in the learned potential PET-OMat", "start_angstrom": {"symbols": ["Mo", "Mo", "Mo", "Mo", "Mo", "Mo", "Mo", "Mo", "Mo", "Mo", "W", "Mo", "Mo", "Mo", "Mo", "Mo", "Mo", "Mo", "Mo", "Mo", "Mo", "Mo", "Mo", "Mo", "Mo", "Mo", "Mo", "Mo", "Mo", "Mo", "Mo", "Mo", "Mo", "Mo", "Mo", "Mo", "Mo", "Mo", "Mo", "Mo", "Mo", "Mo", "Mo", "Mo", "Mo", "Mo", "Mo", "Mo", "Mo", "Mo", "Mo", "Mo", "Mo", "Mo", "Mo", "Mo", "Mo", "Mo", "Mo", "Mo", "Mo", "Mo", "Mo", "Mo", "Mo", "Mo", "Mo", "Mo", "Mo", "Mo", "Mo", "Mo", "Mo", "Mo", "Mo", "Mo", "Mo", "Mo", "Mo", "Mo", "Mo", "Mo", "Mo", "Mo"], "cell": [[9.4533, 0.0, 0.0], [0.0, 7.046074, 0.0], [0.0, -3.053299, 20.233088]], "positions": [[2.956518, 3.599424, 15.809437], [1.39761, 1.444661, 16.315767], [2.916732, -0.592496, 17.077386], [1.367139, 4.320038, 17.820268], [2.952908, 2.190294, 18.491365], [1.378555, 0.100284, 19.189744], [2.94651, -2.001894, 19.911297], [1.368797, 5.97049, 0.363061], [2.953966, 3.873838, 1.084303], [1.37553, 1.780274, 1.780111], [2.943801, -0.351351, 2.456256], [1.343387, 4.56131, 3.202734], [2.974886, 2.522508, 3.953504], [1.379753, 0.374895, 4.476746], [1.227192, -1.212027, 15.007282], [1.50171, 3.265979, 13.791144], [9.396607, 1.019493, 13.590742], [1.711677, -1.12624, 12.579539], [9.484037, 3.761367, 11.77809], [1.597875, 1.630331, 11.234841], [9.510611, -0.42912, 10.554345], [1.63183, 4.428549, 9.721015], [9.47606, 2.369609, 9.042102], [1.604704, 0.237986, 8.498438], [0.134969, 5.126411, 7.694723], [1.515675, 2.981398, 6.680543], [9.373235, 0.737664, 6.487721], [2.807605, 5.202313, 5.260018], [6.107259, 3.599816, 15.809414], [4.548833, 1.444762, 16.315953], [6.067697, -0.591568, 17.075357], [4.518244, 4.320083, 17.820493], [6.10454, 2.19062, 18.492473], [4.529931, 0.100221, 19.189793], [6.098746, -2.000823, 19.907547], [4.525199, 5.970303, 0.363254], [6.106659, 3.870956, 1.084078], [4.530554, 1.780128, 1.780095], [6.093446, -0.347403, 2.455833], [4.495847, 4.560478, 3.204389], [6.127461, 2.528435, 3.956173], [4.535147, 0.373814, 4.47622], [4.376236, -1.211834, 15.007299], [4.652764, 3.265955, 13.791074], [3.094312, 1.019951, 13.589737], [4.862848, -1.12637, 12.57974], [3.181752, 3.761649, 11.777749], [4.748761, 1.630241, 11.23482], [3.208176, -0.428808, 10.553998], [4.782263, 4.428401, 9.721182], [3.173511, 2.369652, 9.041648], [4.756335, 0.238468, 8.498184], [3.285889, 5.125969, 7.693972], [4.667052, 2.979778, 6.674442], [3.075218, 0.739004, 6.488557], [5.965233, 5.200515, 5.263634], [9.258875, 3.599901, 15.809339], [7.699966, 1.445121, 16.31585], [9.21904, -0.591462, 17.075303], [7.669414, 4.320276, 17.819894], [9.25447, 2.190613, 18.492373], [7.680899, 0.100974, 19.189015], [9.247553, -2.000741, 19.90749], [7.673575, 5.972206, 0.366585], [9.254262, 3.870985, 1.083767], [7.679592, 1.778399, 1.780217], [9.247324, -0.347044, 2.455575], [7.646414, 4.562486, 3.202426], [9.275728, 2.528878, 3.955852], [7.684409, 0.37654, 4.470118], [7.527871, -1.212501, 15.006954], [7.803823, 3.265249, 13.791032], [6.245332, 1.019324, 13.591497], [8.014287, -1.126256, 12.579718], [6.332884, 3.761357, 11.777918], [7.9, 1.630119, 11.235199], [6.358895, -0.428947, 10.554795], [7.933903, 4.428378, 9.721862], [6.324233, 2.369471, 9.041704], [7.907069, 0.237675, 8.500005], [6.435668, 5.126407, 7.69652], [7.818084, 2.982049, 6.687117], [6.230564, 0.736512, 6.487166], [9.107288, 5.200088, 5.262881]]}, "relaxed_by_dft_angstrom": {"symbols": ["Mo", "Mo", "Mo", "Mo", "Mo", "Mo", "Mo", "Mo", "Mo", "Mo", "W", "Mo", "Mo", "Mo", "Mo", "Mo", "Mo", "Mo", "Mo", "Mo", "Mo", "Mo", "Mo", "Mo", "Mo", "Mo", "Mo", "Mo", "Mo", "Mo", "Mo", "Mo", "Mo", "Mo", "Mo", "Mo", "Mo", "Mo", "Mo", "Mo", "Mo", "Mo", "Mo", "Mo", "Mo", "Mo", "Mo", "Mo", "Mo", "Mo", "Mo", "Mo", "Mo", "Mo", "Mo", "Mo", "Mo", "Mo", "Mo", "Mo", "Mo", "Mo", "Mo", "Mo", "Mo", "Mo", "Mo", "Mo", "Mo", "Mo", "Mo", "Mo", "Mo", "Mo", "Mo", "Mo", "Mo", "Mo", "Mo", "Mo", "Mo", "Mo", "Mo", "Mo"], "cell": [[9.4533, 0.0, 0.0], [0.0, 7.046074, 0.0], [0.0, -3.053299, 20.233088]], "positions": [[2.954653, 3.604776, 15.809212], [1.39258, 1.448102, 16.313742], [2.90851, -0.587531, 17.073805], [1.358097, 4.322516, 17.820687], [2.941813, 2.192471, 18.492446], [1.366819, 0.102749, 19.188581], [2.934637, -2.001016, 19.908424], [1.357904, 5.972178, 0.365756], [2.941777, 3.872244, 1.085018], [1.364029, 1.778865, 1.779698], [2.932586, -0.350584, 2.454213], [1.333817, 4.558738, 3.199301], [2.963507, 2.519351, 3.956941], [1.375593, 0.367398, 4.475742], [1.222517, -1.214893, 15.006789], [1.509357, 3.256198, 13.790715], [9.399612, 1.016081, 13.597261], [1.72239, -1.127249, 12.580417], [9.497653, 3.763977, 11.778349], [1.61485, 1.63104, 11.235722], [9.52678, -0.427035, 10.555826], [1.650199, 4.428917, 9.718834], [9.491885, 2.372348, 9.041308], [1.618697, 0.238236, 8.499941], [0.150906, 5.129158, 7.692545], [1.524454, 2.980831, 6.674978], [9.377828, 0.745742, 6.489695], [2.801579, 5.194526, 5.261106], [6.105586, 3.604816, 15.808889], [4.544143, 1.447589, 16.313478], [6.059699, -0.587287, 17.074149], [4.508987, 4.322469, 17.820741], [6.093314, 2.192965, 18.493543], [4.51827, 0.102792, 19.188766], [6.086752, -2.000271, 19.906531], [4.511621, 5.972166, 0.365734], [6.094429, 3.869508, 1.08504], [4.517651, 1.778422, 1.779156], [6.082614, -0.34849, 2.455796], [4.48515, 4.557002, 3.201411], [6.116944, 2.525055, 3.958608], [4.529232, 0.367256, 4.474135], [4.374561, -1.215416, 15.007227], [4.659699, 3.255838, 13.790662], [3.097394, 1.0158, 13.596746], [4.872749, -1.127172, 12.580756], [3.195057, 3.763824, 11.777585], [4.765543, 1.630943, 11.23564], [3.224357, -0.426923, 10.554394], [4.80091, 4.428836, 9.719164], [3.189488, 2.372093, 9.039177], [4.770804, 0.237956, 8.498938], [3.302032, 5.128581, 7.690576], [4.674953, 2.979896, 6.67124], [3.079508, 0.739383, 6.488729], [5.948077, 5.197435, 5.269392], [9.257003, 3.605081, 15.809054], [7.69496, 1.448066, 16.313707], [9.210866, -0.587036, 17.073548], [7.660136, 4.322593, 17.820569], [9.243554, 2.193046, 18.493456], [7.669104, 0.103489, 19.189056], [9.235837, -2.000102, 19.90638], [7.661186, 5.973006, 0.367909], [9.242222, 3.869489, 1.084706], [7.667617, 1.778702, 1.780268], [9.235798, -0.3481, 2.455601], [7.635253, 4.558929, 3.204025], [9.264832, 2.524985, 3.958133], [7.678944, 0.367845, 4.469341], [7.523985, -1.213864, 15.006611], [7.811577, 3.257086, 13.79062], [6.248353, 1.016648, 13.597149], [8.02431, -1.127061, 12.581395], [6.345987, 3.764084, 11.778518], [7.916831, 1.630848, 11.236637], [6.375035, -0.426873, 10.556045], [7.952413, 4.429361, 9.720715], [6.340105, 2.371993, 9.04118], [7.921222, 0.237823, 8.501068], [6.453271, 5.128713, 7.695372], [7.826612, 2.981575, 6.679657], [6.235959, 0.744193, 6.488457], [9.103684, 5.196719, 5.265373]]}}, {"cell": "Σ5(210) tilt boundary with one W", "site": "in place of one Mo, 0.0 Å from site 8, with like sites only 2.80 Å apart, 14 neighbours at 2.67–3.18 Å and the next at 4.30", "energy_from_the_grain_eV": 0.024, "k_mesh": [4, 5, 2], "energy_eV": -422689.0461019271, "stress_GPa": [[2.0849, -0.0003, 0.0081], [-0.0003, 2.802, 0.6666], [0.0081, 0.6666, 0.0336]], "total_site_moment_bohr_magnetons": 0.0, "start_made_by": "relaxation in the learned potential PET-OMat", "start_angstrom": {"symbols": ["Mo", "Mo", "Mo", "Mo", "Mo", "Mo", "Mo", "Mo", "Mo", "Mo", "Mo", "Mo", "Mo", "Mo", "Mo", "Mo", "Mo", "Mo", "Mo", "Mo", "Mo", "Mo", "W", "Mo", "Mo", "Mo", "Mo", "Mo", "Mo", "Mo", "Mo", "Mo", "Mo", "Mo", "Mo", "Mo", "Mo", "Mo", "Mo", "Mo", "Mo", "Mo", "Mo", "Mo", "Mo", "Mo", "Mo", "Mo", "Mo", "Mo", "Mo", "Mo", "Mo", "Mo", "Mo", "Mo", "Mo", "Mo", "Mo", "Mo", "Mo", "Mo", "Mo", "Mo", "Mo", "Mo", "Mo", "Mo", "Mo", "Mo", "Mo", "Mo", "Mo", "Mo", "Mo", "Mo", "Mo", "Mo", "Mo", "Mo", "Mo", "Mo", "Mo", "Mo"], "cell": [[9.4533, 0.0, 0.0], [0.0, 7.046074, 0.0], [0.0, -3.053299, 20.233088]], "positions": [[2.95707, 3.600324, 15.810218], [1.398324, 1.44644, 16.317285], [2.918114, -0.59024, 17.077166], [1.368262, 4.321657, 17.821227], [2.954092, 2.192529, 18.494379], [1.379937, 0.102219, 19.190474], [2.94776, -1.999838, 19.909191], [1.372768, 5.973438, 0.366619], [2.955502, 3.87269, 1.08492], [1.37894, 1.780448, 1.779878], [2.945292, -0.346554, 2.455043], [1.345303, 4.563204, 3.200158], [2.97674, 2.530172, 3.955359], [1.383429, 0.377247, 4.46717], [1.229494, -1.210762, 15.008317], [1.500366, 3.268098, 13.791867], [9.396314, 1.020455, 13.592973], [1.708217, -1.125614, 12.580381], [9.48224, 3.761072, 11.776976], [1.596734, 1.630643, 11.233999], [9.507782, -0.428682, 10.553616], [1.631925, 4.431475, 9.724651], [9.473336, 2.365193, 9.034608], [1.605301, 0.2332, 8.494459], [0.12958, 5.119197, 7.692452], [1.51472, 2.975751, 6.70276], [9.377007, 0.717402, 6.482069], [2.804624, 5.198382, 5.261382], [6.108314, 3.600382, 15.810265], [4.549521, 1.446227, 16.31812], [6.06902, -0.590148, 17.076905], [4.519424, 4.321531, 17.821898], [6.105126, 2.19251, 18.494389], [4.530998, 0.101929, 19.191052], [6.098901, -1.99976, 19.909176], [4.523821, 5.972834, 0.367524], [6.106027, 3.872596, 1.084889], [4.529979, 1.779971, 1.780391], [6.096194, -0.346582, 2.454935], [4.496214, 4.562324, 3.204912], [6.127508, 2.52955, 3.955369], [4.534919, 0.374564, 4.467736], [4.379041, -1.21036, 15.008989], [4.652113, 3.266943, 13.79251], [3.093653, 1.020012, 13.584447], [4.859861, -1.125242, 12.581152], [3.1812, 3.761893, 11.779599], [4.746766, 1.630823, 11.234087], [3.206853, -0.430271, 10.554257], [4.779795, 4.42793, 9.72128], [3.171584, 2.368004, 9.04067], [4.754339, 0.239184, 8.497217], [3.284251, 5.124486, 7.693023], [4.666, 2.97743, 6.666072], [3.07856, 0.731089, 6.480305], [5.967625, 5.197768, 5.260216], [9.259343, 3.601091, 15.810051], [7.700797, 1.446551, 16.317633], [9.220145, -0.589835, 17.076081], [7.670515, 4.321727, 17.821362], [9.256185, 2.192717, 18.493998], [7.682061, 0.102137, 19.19051], [9.249962, -1.999514, 19.908999], [7.674838, 5.973376, 0.366609], [9.257448, 3.872692, 1.084145], [7.681015, 1.78022, 1.780121], [9.247384, -0.346414, 2.454357], [7.647852, 4.562978, 3.199846], [9.278838, 2.529169, 3.955682], [7.685683, 0.376383, 4.467725], [7.529228, -1.211136, 15.008611], [7.803668, 3.267026, 13.791915], [6.245803, 1.019654, 13.585404], [8.012527, -1.12503, 12.581234], [6.32983, 3.761967, 11.779569], [7.896822, 1.630906, 11.233765], [6.355422, -0.430048, 10.555094], [7.927896, 4.432254, 9.725087], [6.322409, 2.368303, 9.040607], [7.903407, 0.233669, 8.495469], [6.429499, 5.125628, 7.694056], [7.81926, 2.976917, 6.707621], [6.223675, 0.730864, 6.480771], [9.112915, 5.193035, 5.260458]]}, "relaxed_by_dft_angstrom": {"symbols": ["Mo", "Mo", "Mo", "Mo", "Mo", "Mo", "Mo", "Mo", "Mo", "Mo", "Mo", "Mo", "Mo", "Mo", "Mo", "Mo", "Mo", "Mo", "Mo", "Mo", "Mo", "Mo", "W", "Mo", "Mo", "Mo", "Mo", "Mo", "Mo", "Mo", "Mo", "Mo", "Mo", "Mo", "Mo", "Mo", "Mo", "Mo", "Mo", "Mo", "Mo", "Mo", "Mo", "Mo", "Mo", "Mo", "Mo", "Mo", "Mo", "Mo", "Mo", "Mo", "Mo", "Mo", "Mo", "Mo", "Mo", "Mo", "Mo", "Mo", "Mo", "Mo", "Mo", "Mo", "Mo", "Mo", "Mo", "Mo", "Mo", "Mo", "Mo", "Mo", "Mo", "Mo", "Mo", "Mo", "Mo", "Mo", "Mo", "Mo", "Mo", "Mo", "Mo", "Mo"], "cell": [[9.4533, 0.0, 0.0], [0.0, 7.046074, 0.0], [0.0, -3.053299, 20.233088]], "positions": [[2.954999, 3.606274, 15.808764], [1.392771, 1.450009, 16.314753], [2.909743, -0.584569, 17.073319], [1.359181, 4.324957, 17.820993], [2.943547, 2.196139, 18.494122], [1.368548, 0.105732, 19.188955], [2.93632, -1.99729, 19.906488], [1.360928, 5.976582, 0.367002], [2.94386, 3.874063, 1.084236], [1.367642, 1.783921, 1.7787], [2.934988, -0.344995, 2.453302], [1.335146, 4.564983, 3.199154], [2.967987, 2.531433, 3.956434], [1.379479, 0.377217, 4.464131], [1.223594, -1.214027, 15.007919], [1.506045, 3.257349, 13.791279], [9.401297, 1.016046, 13.599318], [1.721779, -1.128959, 12.582604], [9.494932, 3.757914, 11.775243], [1.611814, 1.628155, 11.233499], [9.52341, -0.43075, 10.55556], [1.647356, 4.426966, 9.723811], [9.488551, 2.360282, 9.034861], [1.61715, 0.227627, 8.494277], [0.140543, 5.114429, 7.694606], [1.525136, 2.975153, 6.700689], [9.383967, 0.720408, 6.48513], [2.795371, 5.199808, 5.265984], [6.106359, 3.606269, 15.808691], [4.544381, 1.449565, 16.315532], [6.060679, -0.584819, 17.074064], [4.510171, 4.32505, 17.821342], [6.094288, 2.196095, 18.494586], [4.519353, 0.105161, 19.189752], [6.087484, -1.997262, 19.90684], [4.511929, 5.976173, 0.367344], [6.094915, 3.873969, 1.084726], [4.518699, 1.782918, 1.779819], [6.086128, -0.344739, 2.453755], [4.485814, 4.563894, 3.203292], [6.118564, 2.530638, 3.957149], [4.530957, 0.372545, 4.465841], [4.375892, -1.21402, 15.008808], [4.658195, 3.255649, 13.791361], [3.098586, 1.014186, 13.592664], [4.870229, -1.129231, 12.580464], [3.193635, 3.760752, 11.778863], [4.762695, 1.62858, 11.235071], [3.221949, -0.43173, 10.554802], [4.796513, 4.425964, 9.718898], [3.184444, 2.365387, 9.040509], [4.767195, 0.235105, 8.496402], [3.296231, 5.12101, 7.691403], [4.674825, 2.97568, 6.66362], [3.085768, 0.735313, 6.481429], [5.957057, 5.196472, 5.265158], [9.25724, 3.606403, 15.809073], [7.695263, 1.450308, 16.315396], [9.211931, -0.584691, 17.074219], [7.661134, 4.325043, 17.821425], [9.245669, 2.196233, 18.493957], [7.670436, 0.105675, 19.189215], [9.238477, -1.997327, 19.907022], [7.6629, 5.976469, 0.366948], [9.246288, 3.874207, 1.084073], [7.670159, 1.78312, 1.779503], [9.236703, -0.344906, 2.45371], [7.637191, 4.564291, 3.199142], [9.269513, 2.530577, 3.957451], [7.68158, 0.373545, 4.4665], [7.527288, -1.21322, 15.00991], [7.810845, 3.257092, 13.791072], [6.250785, 1.013981, 13.59181], [8.023188, -1.128194, 12.584224], [6.3426, 3.760689, 11.779299], [7.912887, 1.6279, 11.233195], [6.37096, -0.431687, 10.556545], [7.944454, 4.429062, 9.724856], [6.339465, 2.366009, 9.04126], [7.917869, 0.22852, 8.497176], [6.443323, 5.125475, 7.693208], [7.830167, 2.976685, 6.713417], [6.230229, 0.740479, 6.482317], [9.103647, 5.193279, 5.26452]]}}], "run_times": ["r²SCAN equation of state in the DFT code (1 atoms): 13 s on 16 vCPUs (Intel Xeon).", "vibrations with the learned potential PET-OMat (128 atoms): 84 s on 16 vCPUs (AMD EPYC).", "search for sites, and vibrations, with the learned potential PET-OMat, 4 runs (84 to 128 atoms): 120 to 211 s each on 16 vCPUs (AMD EPYC).", "r²SCAN relaxation, 10 runs (84 to 128 atoms): 46 to 1,024 s each on 16 vCPUs (AMD EPYC, Intel Xeon).", "search for the boundary's structure with the learned potential PET-OMat, 3 runs (84 to 108 atoms): 34 to 50 s each on 16 vCPUs (AMD EPYC).", "r²SCAN relaxation, 4 runs (96 atoms): 132 to 330 s each on 60 vCPUs (AMD EPYC, Intel Xeon)."]}